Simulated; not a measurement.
{"series": "N atoms in place of O in amorphous In–Ga–Zn oxide (In:Ga:Zn = 2:1:2)", "what_changes": "the site, named by the metals about the O that was taken out", "about": "These values are gathered from the members' own records, and the series may have further members that aren't given here. A pair of members is compared in the methods that have both. The methods disagree on it if two put it in opposite orders, each by more than any stated margin, and it's otherwise too close to tell if one is within that margin. Signs are counted likewise. A percentage is null where the mean size is within the margin. Agreement between methods doesn't show that they're right.", "quantities": [{"quantity": "the level (+1/−1) from the conduction edge, in eV", "methods_and_checks": ["Plane-wave PAW DFT in our DFT code, in periodic amorphous cells of about 72 metal atoms that a learned potential quenched and r²SCAN relaxed. r²SCAN found the structures, and the hybrids are single points there. DD-PBE0 has 1/ε∞ of exact exchange, and HISS is a double range-separated hybrid. Each site is an O that was chosen at random, apart from its cell's others. \"HSE06, relaxed\" is no single point, but has each structure converged again in HSE06. At each charge DFT relaxed starting structures about the site. Where a first round of those gave a form of the wanted sort, with an even number of electrons, a learned potential proposed more. The lowest form of that sort was taken, which needn't be the lowest in the cell. Where hops were searched, it then settled, step by step, into any lower minimum that it reaches with its charge kept, either over less than 0.2 eV or, if that minimum is no hop away, by a way no higher than its lowest hop. The film wasn't annealed about it. At −1 it's the ion N³⁻ at the chosen O's site, or within 2.5 Å of it. At 0 that N has one hole, and at +1 it's bonded to a neighbouring O, wherever the two then lie. A lone N with two holes, or one that is bonded to several O, wasn't searched. A single hole counts as trapped if two atoms have at least 0.45 of its spin in r²SCAN, by Hirshfeld's moments. r²SCAN tends to spread a hole, and to distort the film too little about it. It may find none where a hybrid would, and the hybrids' single points may bind one too weakly. That, or a missed form, would make the correlation energy U too low. A formation energy has the Fermi level at the same method's conduction edge, counts N from ½N₂ and O from ½O₂ at rest, and has Kumagai and Oba's correction for a charge's images. A level (q/q′) is the Fermi level at which those charges' lowest forms tie. Unless they say otherwise, levels are counted from the same method's conduction edge in the perfect cell, with its atoms at rest, so a positive one is in the band. The valence edge is that cell's highest filled level, and a level under it means that the holes would rather be in the band. Two charges' forms may lie at different places, and what is calculated from both then includes the energy of that move. A site that has no such form, as one that traps nothing, has no value. At 30 sites of ten such defects in three compositions, r²SCAN's search was repeated with up to twice the starts and other random shakes. Of their 55 forms, 51 kept their energy within 0.05 eV. The other four differed by 0.3 to 0.5 eV (20 to 35% of r²SCAN's mean gap), two each way, so a search can miss a lower form. In cells four times as large, relaxed again in r²SCAN at the lower cutoff and with no new search, 55 formation energies moved by 0.13 eV, and 39 levels by 0.12 (root mean squares; both about 9% of that gap). Those of charged added O, of two holes and of two trapped electrons moved by up to 0.5. At the same structures, 16 r²SCAN levels differed in VASP by 0.04 eV, and 47 formation energies by 0.08 (root mean squares; 3 and 6% of that gap). From each method's conduction edge, 27 two-electron levels of added O, and of N, F or Cl in an O's place, lay on average 0.60 eV higher in r²SCAN than in the RPA with G₀W₀'s edge, and 0.42 higher in HSE06 (20 and 14% of G₀W₀'s gap). DD-PBE0's and HISS's differed from the RPA's by 2 and 4% of it (root mean squares). No energy or level of this defect in an amorphous film was compared with a measurement, so those and their trends with composition are unchecked. In crystals, the enthalpies of making Zn₃N₂, GaN and InN from their metals' oxides and N₂, with O₂ given off, were compared with measured ones, at 298 K and with r²SCAN's harmonic modes. HSE06's were 8% too low (0.39 eV for each N; a root mean square), which misses our bar of 0.2 eV, DD-PBE0's 8%, r²SCAN's 6% and HISS's 3%. HSE06's changes between metals were off by 22% of the measured changes, within our bar of 50%. In crystalline ZnO, the (0/−1) level's depth under the conduction edge was compared with a measured optical threshold. HSE06's was 45% too shallow (0.95 eV), which misses our bar of 0.3 eV, r²SCAN's 72%, DD-PBE0's 30% and HISS's 27%, though a threshold can overstate a level's depth. There HSE06 puts most of the neutral form's hole on N, as is observed. The level's change between oxides is unchecked. HSE06's gap of amorphous InGaZnO₄ is 21% under measured ones, and DD-PBE0's and HISS's are 8 to 9% over."], "members": [{"member": "cell 1, site 81 (InGaZn2)", "r²SCAN": -0.49, "HSE06": -0.7, "DD-PBE0": -1.07, "HISS": -1.14, "HSE06, relaxed": -0.73}, {"member": "cell 1, site 93 (In3Zn)", "r²SCAN": -0.13, "HSE06": -0.3, "DD-PBE0": -0.67, "HISS": -0.7, "HSE06, relaxed": -0.32}, {"member": "cell 2, site 106 (Ga2Zn)", "r²SCAN": -0.49, "HSE06": -0.65, "DD-PBE0": -1.01, "HISS": -1.03, "HSE06, relaxed": -0.68}, {"member": "cell 2, site 93 (In2GaZn)", "r²SCAN": -0.56, "HSE06": -0.71, "DD-PBE0": -1.07, "HISS": -1.09, "HSE06, relaxed": -0.74}, {"member": "cell 3, site 116 (In3Ga)", "r²SCAN": -0.99, "HSE06": -1.13, "DD-PBE0": -1.49, "HISS": -1.56}, {"member": "cell 3, site 140 (In2Zn2)", "r²SCAN": -0.74, "HSE06": -0.95, "DD-PBE0": -1.32, "HISS": -1.5, "HSE06, relaxed": -0.97}, {"member": "cell 4, site 117 (In2Zn2)", "note": "One of its forms is shallow in r²SCAN.", "r²SCAN": -0.46, "HSE06": -0.69, "DD-PBE0": -1.06, "HISS": -1.17, "HSE06, relaxed": -0.7}, {"member": "cell 4, site 157 (InGa2)", "note": "Its charges' forms lie 2.4 Å apart.", "r²SCAN": -0.26, "HSE06": -0.41, "DD-PBE0": -0.76, "HISS": -0.78}, {"member": "cell 5, site 157 (InGaZn)", "note": "Its charges' forms lie 2.2 Å apart.", "r²SCAN": -0.7, "HSE06": -0.85, "DD-PBE0": -1.21, "HISS": -1.23, "HSE06, relaxed": -0.87}, {"member": "cell 5, site 159 (GaZn3)", "r²SCAN": 0.06, "HSE06": -0.09, "DD-PBE0": -0.44, "HISS": -0.39, "HSE06, relaxed": -0.12}, {"member": "cell 6, site 117 (In2Zn)", "note": "One of its forms is shallow in r²SCAN.", "r²SCAN": -0.22, "HSE06": -0.44, "DD-PBE0": -0.8, "HISS": -0.85, "HSE06, relaxed": -0.45}, {"member": "cell 6, site 87 (In3Zn)", "r²SCAN": -0.57, "HSE06": -0.67, "DD-PBE0": -1.02, "HISS": -0.97, "HSE06, relaxed": -0.69}, {"member": "cell 7, site 105 (In2Zn)", "r²SCAN": -0.54, "HSE06": -0.71, "DD-PBE0": -1.08, "HISS": -1.14, "HSE06, relaxed": -0.74}, {"member": "cell 7, site 71 (In2Ga)", "r²SCAN": -0.75, "HSE06": -0.94, "DD-PBE0": -1.31, "HISS": -1.38, "HSE06, relaxed": -0.97}], "agreement": {"margin": 0.05, "all methods": {"on_each_member's_sign": {"agree": 13, "disagree": 1}, "on_each_pair's_order": {"agree": 73, "disagree": 4, "too_close_to_tell": 14}}, "HSE06 against r²SCAN": {"on_each_member's_sign": {"agree": 13, "disagree": 1}, "on_each_pair's_order": {"agree": 73, "disagree": 0, "too_close_to_tell": 18}, "mean_difference": -0.171, "mean_absolute_difference_as_percent_of_the_mean_size": 34.5, "mean_absolute_difference_in_changes_between_members_as_percent_of_their_mean_size": 13.1}, "DD-PBE0 against r²SCAN": {"on_each_member's_sign": {"agree": 13, "disagree": 1}, "on_each_pair's_order": {"agree": 73, "disagree": 0, "too_close_to_tell": 18}, "mean_difference": -0.534, "mean_absolute_difference_as_percent_of_the_mean_size": 107.3, "mean_absolute_difference_in_changes_between_members_as_percent_of_their_mean_size": 15.4}, "HISS against r²SCAN": {"on_each_member's_sign": {"agree": 13, "disagree": 1}, "on_each_pair's_order": {"agree": 73, "disagree": 4, "too_close_to_tell": 14}, "mean_difference": -0.578, "mean_absolute_difference_as_percent_of_the_mean_size": 116.2, "mean_absolute_difference_in_changes_between_members_as_percent_of_their_mean_size": 34.7}, "HSE06, relaxed against r²SCAN": {"on_each_member's_sign": {"agree": 11, "disagree": 1}, "on_each_pair's_order": {"agree": 49, "disagree": 0, "too_close_to_tell": 17}, "mean_difference": -0.199, "mean_absolute_difference_as_percent_of_the_mean_size": 41.9, "mean_absolute_difference_in_changes_between_members_as_percent_of_their_mean_size": 14.3}}}, {"quantity": "the level (+1/0) from the conduction edge, in eV", "methods_and_checks": ["Plane-wave PAW DFT in our DFT code, in periodic amorphous cells of about 72 metal atoms that a learned potential quenched and r²SCAN relaxed. r²SCAN found the structures, and the hybrids are single points there. DD-PBE0 has 1/ε∞ of exact exchange, and HISS is a double range-separated hybrid. Each site is an O that was chosen at random, apart from its cell's others. \"HSE06, relaxed\" is no single point, but has each structure converged again in HSE06. At each charge DFT relaxed starting structures about the site. Where a first round of those gave a form of the wanted sort, with an even number of electrons, a learned potential proposed more. The lowest form of that sort was taken, which needn't be the lowest in the cell. Where hops were searched, it then settled, step by step, into any lower minimum that it reaches with its charge kept, either over less than 0.2 eV or, if that minimum is no hop away, by a way no higher than its lowest hop. The film wasn't annealed about it. At −1 it's the ion N³⁻ at the chosen O's site, or within 2.5 Å of it. At 0 that N has one hole, and at +1 it's bonded to a neighbouring O, wherever the two then lie. A lone N with two holes, or one that is bonded to several O, wasn't searched. A single hole counts as trapped if two atoms have at least 0.45 of its spin in r²SCAN, by Hirshfeld's moments. r²SCAN tends to spread a hole, and to distort the film too little about it. It may find none where a hybrid would, and the hybrids' single points may bind one too weakly. That, or a missed form, would make the correlation energy U too low. A formation energy has the Fermi level at the same method's conduction edge, counts N from ½N₂ and O from ½O₂ at rest, and has Kumagai and Oba's correction for a charge's images. A level (q/q′) is the Fermi level at which those charges' lowest forms tie. Unless they say otherwise, levels are counted from the same method's conduction edge in the perfect cell, with its atoms at rest, so a positive one is in the band. The valence edge is that cell's highest filled level, and a level under it means that the holes would rather be in the band. Two charges' forms may lie at different places, and what is calculated from both then includes the energy of that move. A site that has no such form, as one that traps nothing, has no value. At 30 sites of ten such defects in three compositions, r²SCAN's search was repeated with up to twice the starts and other random shakes. Of their 55 forms, 51 kept their energy within 0.05 eV. The other four differed by 0.3 to 0.5 eV (20 to 35% of r²SCAN's mean gap), two each way, so a search can miss a lower form. In cells four times as large, relaxed again in r²SCAN at the lower cutoff and with no new search, 55 formation energies moved by 0.13 eV, and 39 levels by 0.12 (root mean squares; both about 9% of that gap). Those of charged added O, of two holes and of two trapped electrons moved by up to 0.5. At the same structures, 16 r²SCAN levels differed in VASP by 0.04 eV, and 47 formation energies by 0.08 (root mean squares; 3 and 6% of that gap). From each method's conduction edge, 27 two-electron levels of added O, and of N, F or Cl in an O's place, lay on average 0.60 eV higher in r²SCAN than in the RPA with G₀W₀'s edge, and 0.42 higher in HSE06 (20 and 14% of G₀W₀'s gap). DD-PBE0's and HISS's differed from the RPA's by 2 and 4% of it (root mean squares). No energy or level of this defect in an amorphous film was compared with a measurement, so those and their trends with composition are unchecked. In crystals, the enthalpies of making Zn₃N₂, GaN and InN from their metals' oxides and N₂, with O₂ given off, were compared with measured ones, at 298 K and with r²SCAN's harmonic modes. HSE06's were 8% too low (0.39 eV for each N; a root mean square), which misses our bar of 0.2 eV, DD-PBE0's 8%, r²SCAN's 6% and HISS's 3%. HSE06's changes between metals were off by 22% of the measured changes, within our bar of 50%. In crystalline ZnO, the (0/−1) level's depth under the conduction edge was compared with a measured optical threshold. HSE06's was 45% too shallow (0.95 eV), which misses our bar of 0.3 eV, r²SCAN's 72%, DD-PBE0's 30% and HISS's 27%, though a threshold can overstate a level's depth. There HSE06 puts most of the neutral form's hole on N, as is observed. The level's change between oxides is unchecked. HSE06's gap of amorphous InGaZnO₄ is 21% under measured ones, and DD-PBE0's and HISS's are 8 to 9% over."], "members": [{"member": "cell 1, site 81 (InGaZn2)", "r²SCAN": -0.43, "HSE06": -0.49, "DD-PBE0": -0.86, "HISS": -1.0, "HSE06, relaxed": -0.52}, {"member": "cell 1, site 93 (In3Zn)", "r²SCAN": -0.04, "HSE06": -0.09, "DD-PBE0": -0.47, "HISS": -0.68, "HSE06, relaxed": -0.09}, {"member": "cell 2, site 106 (Ga2Zn)", "r²SCAN": -0.72, "HSE06": -0.67, "DD-PBE0": -1.04, "HISS": -1.12, "HSE06, relaxed": -0.69}, {"member": "cell 2, site 93 (In2GaZn)", "r²SCAN": -0.6, "HSE06": -0.63, "DD-PBE0": -1.01, "HISS": -1.18, "HSE06, relaxed": -0.66}, {"member": "cell 3, site 116 (In3Ga)", "r²SCAN": -0.99, "HSE06": -0.94, "DD-PBE0": -1.3, "HISS": -1.43}, {"member": "cell 3, site 140 (In2Zn2)", "r²SCAN": -0.89, "HSE06": -0.88, "DD-PBE0": -1.26, "HISS": -1.55, "HSE06, relaxed": -0.9}, {"member": "cell 4, site 117 (In2Zn2)", "note": "One of its forms is shallow in r²SCAN.", "r²SCAN": -0.5, "HSE06": -0.64, "DD-PBE0": -1.04, "HISS": -1.36}, {"member": "cell 4, site 157 (InGa2)", "r²SCAN": -0.41, "HSE06": -0.45, "DD-PBE0": -0.83, "HISS": -1.03}, {"member": "cell 5, site 157 (InGaZn)", "r²SCAN": -1.14, "HSE06": -1.19, "DD-PBE0": -1.58, "HISS": -1.78, "HSE06, relaxed": -1.21}, {"member": "cell 5, site 159 (GaZn3)", "r²SCAN": 0.33, "HSE06": 0.43, "DD-PBE0": 0.09, "HISS": 0.21, "HSE06, relaxed": 0.39}, {"member": "cell 6, site 117 (In2Zn)", "r²SCAN": -0.59, "HSE06": -0.8, "DD-PBE0": -1.2, "HISS": -1.52, "HSE06, relaxed": -0.79}, {"member": "cell 6, site 87 (In3Zn)", "r²SCAN": -0.42, "HSE06": -0.27, "DD-PBE0": -0.63, "HISS": -0.58, "HSE06, relaxed": -0.28}, {"member": "cell 7, site 105 (In2Zn)", "r²SCAN": -0.86, "HSE06": -0.9, "DD-PBE0": -1.28, "HISS": -1.45, "HSE06, relaxed": -0.92}, {"member": "cell 7, site 71 (In2Ga)", "r²SCAN": -0.65, "HSE06": -0.67, "DD-PBE0": -1.04, "HISS": -1.16, "HSE06, relaxed": -0.68}], "agreement": {"margin": 0.05, "all methods": {"on_each_member's_sign": {"agree": 13, "disagree": 0, "too_close_to_tell": 1}, "on_each_pair's_order": {"agree": 72, "disagree": 10, "too_close_to_tell": 9}}, "HSE06 against r²SCAN": {"on_each_member's_sign": {"agree": 13, "disagree": 0, "too_close_to_tell": 1}, "on_each_pair's_order": {"agree": 77, "disagree": 2, "too_close_to_tell": 12}, "mean_difference": -0.02, "mean_absolute_difference_as_percent_of_the_mean_size": 11.7, "mean_absolute_difference_in_changes_between_members_as_percent_of_their_mean_size": 24.1}, "DD-PBE0 against r²SCAN": {"on_each_member's_sign": {"agree": 13, "disagree": 0, "too_close_to_tell": 1}, "on_each_pair's_order": {"agree": 76, "disagree": 2, "too_close_to_tell": 13}, "mean_difference": -0.396, "mean_absolute_difference_as_percent_of_the_mean_size": 64.6, "mean_absolute_difference_in_changes_between_members_as_percent_of_their_mean_size": 27.9}, "HISS against r²SCAN": {"on_each_member's_sign": {"agree": 13, "disagree": 0, "too_close_to_tell": 1}, "on_each_pair's_order": {"agree": 72, "disagree": 10, "too_close_to_tell": 9}, "mean_difference": -0.551, "mean_absolute_difference_as_percent_of_the_mean_size": 90.1, "mean_absolute_difference_in_changes_between_members_as_percent_of_their_mean_size": 58.6}, "HSE06, relaxed against r²SCAN": {"on_each_member's_sign": {"agree": 10, "disagree": 0, "too_close_to_tell": 1}, "on_each_pair's_order": {"agree": 47, "disagree": 2, "too_close_to_tell": 6}, "mean_difference": -0.0309, "mean_absolute_difference_as_percent_of_the_mean_size": 12.0, "mean_absolute_difference_in_changes_between_members_as_percent_of_their_mean_size": 21.5}}}, {"quantity": "the level (0/−1) from the conduction edge, in eV", "methods_and_checks": ["Plane-wave PAW DFT in our DFT code, in periodic amorphous cells of about 72 metal atoms that a learned potential quenched and r²SCAN relaxed. r²SCAN found the structures, and the hybrids are single points there. DD-PBE0 has 1/ε∞ of exact exchange, and HISS is a double range-separated hybrid. Each site is an O that was chosen at random, apart from its cell's others. \"HSE06, relaxed\" is no single point, but has each structure converged again in HSE06. At each charge DFT relaxed starting structures about the site. Where a first round of those gave a form of the wanted sort, with an even number of electrons, a learned potential proposed more. The lowest form of that sort was taken, which needn't be the lowest in the cell. Where hops were searched, it then settled, step by step, into any lower minimum that it reaches with its charge kept, either over less than 0.2 eV or, if that minimum is no hop away, by a way no higher than its lowest hop. The film wasn't annealed about it. At −1 it's the ion N³⁻ at the chosen O's site, or within 2.5 Å of it. At 0 that N has one hole, and at +1 it's bonded to a neighbouring O, wherever the two then lie. A lone N with two holes, or one that is bonded to several O, wasn't searched. A single hole counts as trapped if two atoms have at least 0.45 of its spin in r²SCAN, by Hirshfeld's moments. r²SCAN tends to spread a hole, and to distort the film too little about it. It may find none where a hybrid would, and the hybrids' single points may bind one too weakly. That, or a missed form, would make the correlation energy U too low. A formation energy has the Fermi level at the same method's conduction edge, counts N from ½N₂ and O from ½O₂ at rest, and has Kumagai and Oba's correction for a charge's images. A level (q/q′) is the Fermi level at which those charges' lowest forms tie. Unless they say otherwise, levels are counted from the same method's conduction edge in the perfect cell, with its atoms at rest, so a positive one is in the band. The valence edge is that cell's highest filled level, and a level under it means that the holes would rather be in the band. Two charges' forms may lie at different places, and what is calculated from both then includes the energy of that move. A site that has no such form, as one that traps nothing, has no value. At 30 sites of ten such defects in three compositions, r²SCAN's search was repeated with up to twice the starts and other random shakes. Of their 55 forms, 51 kept their energy within 0.05 eV. The other four differed by 0.3 to 0.5 eV (20 to 35% of r²SCAN's mean gap), two each way, so a search can miss a lower form. In cells four times as large, relaxed again in r²SCAN at the lower cutoff and with no new search, 55 formation energies moved by 0.13 eV, and 39 levels by 0.12 (root mean squares; both about 9% of that gap). Those of charged added O, of two holes and of two trapped electrons moved by up to 0.5. At the same structures, 16 r²SCAN levels differed in VASP by 0.04 eV, and 47 formation energies by 0.08 (root mean squares; 3 and 6% of that gap). From each method's conduction edge, 27 two-electron levels of added O, and of N, F or Cl in an O's place, lay on average 0.60 eV higher in r²SCAN than in the RPA with G₀W₀'s edge, and 0.42 higher in HSE06 (20 and 14% of G₀W₀'s gap). DD-PBE0's and HISS's differed from the RPA's by 2 and 4% of it (root mean squares). No energy or level of this defect in an amorphous film was compared with a measurement, so those and their trends with composition are unchecked. In crystals, the enthalpies of making Zn₃N₂, GaN and InN from their metals' oxides and N₂, with O₂ given off, were compared with measured ones, at 298 K and with r²SCAN's harmonic modes. HSE06's were 8% too low (0.39 eV for each N; a root mean square), which misses our bar of 0.2 eV, DD-PBE0's 8%, r²SCAN's 6% and HISS's 3%. HSE06's changes between metals were off by 22% of the measured changes, within our bar of 50%. In crystalline ZnO, the (0/−1) level's depth under the conduction edge was compared with a measured optical threshold. HSE06's was 45% too shallow (0.95 eV), which misses our bar of 0.3 eV, r²SCAN's 72%, DD-PBE0's 30% and HISS's 27%, though a threshold can overstate a level's depth. There HSE06 puts most of the neutral form's hole on N, as is observed. The level's change between oxides is unchecked. HSE06's gap of amorphous InGaZnO₄ is 21% under measured ones, and DD-PBE0's and HISS's are 8 to 9% over."], "members": [{"member": "cell 1, site 81 (InGaZn2)", "r²SCAN": -0.54, "HSE06": -0.91, "DD-PBE0": -1.27, "HISS": -1.29, "HSE06, relaxed": -0.94}, {"member": "cell 1, site 93 (In3Zn)", "r²SCAN": -0.22, "HSE06": -0.52, "DD-PBE0": -0.86, "HISS": -0.73, "HSE06, relaxed": -0.56}, {"member": "cell 2, site 106 (Ga2Zn)", "r²SCAN": -0.27, "HSE06": -0.62, "DD-PBE0": -0.98, "HISS": -0.95, "HSE06, relaxed": -0.67}, {"member": "cell 2, site 93 (In2GaZn)", "r²SCAN": -0.52, "HSE06": -0.79, "DD-PBE0": -1.13, "HISS": -1.0, "HSE06, relaxed": -0.82}, {"member": "cell 3, site 116 (In3Ga)", "r²SCAN": -1.0, "HSE06": -1.32, "DD-PBE0": -1.68, "HISS": -1.68, "HSE06, relaxed": -1.32}, {"member": "cell 3, site 140 (In2Zn2)", "r²SCAN": -0.59, "HSE06": -1.02, "DD-PBE0": -1.38, "HISS": -1.44, "HSE06, relaxed": -1.04}, {"member": "cell 4, site 117 (In2Zn2)", "r²SCAN": -0.43, "HSE06": -0.74, "DD-PBE0": -1.08, "HISS": -0.98}, {"member": "cell 4, site 157 (InGa2)", "r²SCAN": -0.11, "HSE06": -0.36, "DD-PBE0": -0.7, "HISS": -0.54}, {"member": "cell 5, site 157 (InGaZn)", "r²SCAN": -0.26, "HSE06": -0.51, "DD-PBE0": -0.85, "HISS": -0.69, "HSE06, relaxed": -0.54}, {"member": "cell 5, site 159 (GaZn3)", "r²SCAN": -0.22, "HSE06": -0.61, "DD-PBE0": -0.97, "HISS": -0.99, "HSE06, relaxed": -0.63}, {"member": "cell 6, site 117 (In2Zn)", "note": "One of its forms is shallow in r²SCAN.", "r²SCAN": 0.16, "HSE06": -0.07, "DD-PBE0": -0.4, "HISS": -0.19, "HSE06, relaxed": -0.1}, {"member": "cell 6, site 87 (In3Zn)", "r²SCAN": -0.73, "HSE06": -1.07, "DD-PBE0": -1.42, "HISS": -1.36, "HSE06, relaxed": -1.1}, {"member": "cell 7, site 105 (In2Zn)", "r²SCAN": -0.23, "HSE06": -0.53, "DD-PBE0": -0.87, "HISS": -0.82, "HSE06, relaxed": -0.56}, {"member": "cell 7, site 71 (In2Ga)", "r²SCAN": -0.86, "HSE06": -1.22, "DD-PBE0": -1.58, "HISS": -1.61, "HSE06, relaxed": -1.26}], "agreement": {"margin": 0.05, "all methods": {"on_each_member's_sign": {"agree": 13, "disagree": 1}, "on_each_pair's_order": {"agree": 73, "disagree": 1, "too_close_to_tell": 17}}, "HSE06 against r²SCAN": {"on_each_member's_sign": {"agree": 13, "disagree": 1}, "on_each_pair's_order": {"agree": 77, "disagree": 0, "too_close_to_tell": 14}, "mean_difference": -0.319, "mean_absolute_difference_as_percent_of_the_mean_size": 72.8, "mean_absolute_difference_in_changes_between_members_as_percent_of_their_mean_size": 18.9}, "DD-PBE0 against r²SCAN": {"on_each_member's_sign": {"agree": 13, "disagree": 1}, "on_each_pair's_order": {"agree": 77, "disagree": 0, "too_close_to_tell": 14}, "mean_difference": -0.668, "mean_absolute_difference_as_percent_of_the_mean_size": 152.3, "mean_absolute_difference_in_changes_between_members_as_percent_of_their_mean_size": 22.2}, "HISS against r²SCAN": {"on_each_member's_sign": {"agree": 13, "disagree": 1}, "on_each_pair's_order": {"agree": 73, "disagree": 1, "too_close_to_tell": 17}, "mean_difference": -0.604, "mean_absolute_difference_as_percent_of_the_mean_size": 137.6, "mean_absolute_difference_in_changes_between_members_as_percent_of_their_mean_size": 49.4}, "HSE06, relaxed against r²SCAN": {"on_each_member's_sign": {"agree": 11, "disagree": 1}, "on_each_pair's_order": {"agree": 54, "disagree": 0, "too_close_to_tell": 12}, "mean_difference": -0.355, "mean_absolute_difference_as_percent_of_the_mean_size": 76.1, "mean_absolute_difference_in_changes_between_members_as_percent_of_their_mean_size": 18.4}}}, {"quantity": "the level (+1/−1) over the valence edge, in eV", "methods_and_checks": ["Plane-wave PAW DFT in our DFT code, in periodic amorphous cells of about 72 metal atoms that a learned potential quenched and r²SCAN relaxed. r²SCAN found the structures, and the hybrids are single points there. DD-PBE0 has 1/ε∞ of exact exchange, and HISS is a double range-separated hybrid. Each site is an O that was chosen at random, apart from its cell's others. \"HSE06, relaxed\" is no single point, but has each structure converged again in HSE06. At each charge DFT relaxed starting structures about the site. Where a first round of those gave a form of the wanted sort, with an even number of electrons, a learned potential proposed more. The lowest form of that sort was taken, which needn't be the lowest in the cell. Where hops were searched, it then settled, step by step, into any lower minimum that it reaches with its charge kept, either over less than 0.2 eV or, if that minimum is no hop away, by a way no higher than its lowest hop. The film wasn't annealed about it. At −1 it's the ion N³⁻ at the chosen O's site, or within 2.5 Å of it. At 0 that N has one hole, and at +1 it's bonded to a neighbouring O, wherever the two then lie. A lone N with two holes, or one that is bonded to several O, wasn't searched. A single hole counts as trapped if two atoms have at least 0.45 of its spin in r²SCAN, by Hirshfeld's moments. r²SCAN tends to spread a hole, and to distort the film too little about it. It may find none where a hybrid would, and the hybrids' single points may bind one too weakly. That, or a missed form, would make the correlation energy U too low. A formation energy has the Fermi level at the same method's conduction edge, counts N from ½N₂ and O from ½O₂ at rest, and has Kumagai and Oba's correction for a charge's images. A level (q/q′) is the Fermi level at which those charges' lowest forms tie. Unless they say otherwise, levels are counted from the same method's conduction edge in the perfect cell, with its atoms at rest, so a positive one is in the band. The valence edge is that cell's highest filled level, and a level under it means that the holes would rather be in the band. Two charges' forms may lie at different places, and what is calculated from both then includes the energy of that move. A site that has no such form, as one that traps nothing, has no value. At 30 sites of ten such defects in three compositions, r²SCAN's search was repeated with up to twice the starts and other random shakes. Of their 55 forms, 51 kept their energy within 0.05 eV. The other four differed by 0.3 to 0.5 eV (20 to 35% of r²SCAN's mean gap), two each way, so a search can miss a lower form. In cells four times as large, relaxed again in r²SCAN at the lower cutoff and with no new search, 55 formation energies moved by 0.13 eV, and 39 levels by 0.12 (root mean squares; both about 9% of that gap). Those of charged added O, of two holes and of two trapped electrons moved by up to 0.5. At the same structures, 16 r²SCAN levels differed in VASP by 0.04 eV, and 47 formation energies by 0.08 (root mean squares; 3 and 6% of that gap). From each method's conduction edge, 27 two-electron levels of added O, and of N, F or Cl in an O's place, lay on average 0.60 eV higher in r²SCAN than in the RPA with G₀W₀'s edge, and 0.42 higher in HSE06 (20 and 14% of G₀W₀'s gap). DD-PBE0's and HISS's differed from the RPA's by 2 and 4% of it (root mean squares). No energy or level of this defect in an amorphous film was compared with a measurement, so those and their trends with composition are unchecked. In crystals, the enthalpies of making Zn₃N₂, GaN and InN from their metals' oxides and N₂, with O₂ given off, were compared with measured ones, at 298 K and with r²SCAN's harmonic modes. HSE06's were 8% too low (0.39 eV for each N; a root mean square), which misses our bar of 0.2 eV, DD-PBE0's 8%, r²SCAN's 6% and HISS's 3%. HSE06's changes between metals were off by 22% of the measured changes, within our bar of 50%. In crystalline ZnO, the (0/−1) level's depth under the conduction edge was compared with a measured optical threshold. HSE06's was 45% too shallow (0.95 eV), which misses our bar of 0.3 eV, r²SCAN's 72%, DD-PBE0's 30% and HISS's 27%, though a threshold can overstate a level's depth. There HSE06 puts most of the neutral form's hole on N, as is observed. The level's change between oxides is unchecked. HSE06's gap of amorphous InGaZnO₄ is 21% under measured ones, and DD-PBE0's and HISS's are 8 to 9% over."], "members": [{"member": "cell 1, site 81 (InGaZn2)", "r²SCAN": 0.79, "HSE06": 1.7, "DD-PBE0": 2.17, "HISS": 2.15, "HSE06, relaxed": 1.72}, {"member": "cell 1, site 93 (In3Zn)", "r²SCAN": 1.15, "HSE06": 2.1, "DD-PBE0": 2.57, "HISS": 2.59, "HSE06, relaxed": 2.13}, {"member": "cell 2, site 106 (Ga2Zn)", "r²SCAN": 0.66, "HSE06": 1.61, "DD-PBE0": 2.08, "HISS": 2.11, "HSE06, relaxed": 1.66}, {"member": "cell 2, site 93 (In2GaZn)", "r²SCAN": 0.6, "HSE06": 1.54, "DD-PBE0": 2.02, "HISS": 2.06, "HSE06, relaxed": 1.59}, {"member": "cell 3, site 116 (In3Ga)", "r²SCAN": 0.21, "HSE06": 1.19, "DD-PBE0": 1.66, "HISS": 1.67}, {"member": "cell 3, site 140 (In2Zn2)", "r²SCAN": 0.46, "HSE06": 1.37, "DD-PBE0": 1.83, "HISS": 1.73, "HSE06, relaxed": 1.39}, {"member": "cell 4, site 117 (In2Zn2)", "note": "One of its forms is shallow in r²SCAN.", "r²SCAN": 0.79, "HSE06": 1.68, "DD-PBE0": 2.15, "HISS": 2.14, "HSE06, relaxed": 1.73}, {"member": "cell 4, site 157 (InGa2)", "note": "Its charges' forms lie 2.4 Å apart.", "r²SCAN": 0.99, "HSE06": 1.97, "DD-PBE0": 2.45, "HISS": 2.52}, {"member": "cell 5, site 157 (InGaZn)", "note": "Its charges' forms lie 2.2 Å apart.", "r²SCAN": 0.46, "HSE06": 1.41, "DD-PBE0": 1.89, "HISS": 1.94, "HSE06, relaxed": 1.42}, {"member": "cell 5, site 159 (GaZn3)", "r²SCAN": 1.21, "HSE06": 2.17, "DD-PBE0": 2.66, "HISS": 2.78, "HSE06, relaxed": 2.18}, {"member": "cell 6, site 117 (In2Zn)", "note": "One of its forms is shallow in r²SCAN.", "r²SCAN": 1.08, "HSE06": 1.95, "DD-PBE0": 2.42, "HISS": 2.47, "HSE06, relaxed": 2.0}, {"member": "cell 6, site 87 (In3Zn)", "r²SCAN": 0.73, "HSE06": 1.71, "DD-PBE0": 2.2, "HISS": 2.35, "HSE06, relaxed": 1.76}, {"member": "cell 7, site 105 (In2Zn)", "r²SCAN": 0.57, "HSE06": 1.52, "DD-PBE0": 1.99, "HISS": 2.0, "HSE06, relaxed": 1.52}, {"member": "cell 7, site 71 (In2Ga)", "r²SCAN": 0.36, "HSE06": 1.29, "DD-PBE0": 1.76, "HISS": 1.76, "HSE06, relaxed": 1.29}], "agreement": {"margin": 0.05, "all methods": {"on_each_member's_sign": {"agree": 14, "disagree": 0}, "on_each_pair's_order": {"agree": 80, "disagree": 2, "too_close_to_tell": 9}}, "HSE06 against r²SCAN": {"on_each_member's_sign": {"agree": 14, "disagree": 0}, "on_each_pair's_order": {"agree": 85, "disagree": 0, "too_close_to_tell": 6}, "mean_difference": 0.939, "mean_absolute_difference_as_percent_of_the_mean_size": 130.7, "mean_absolute_difference_in_changes_between_members_as_percent_of_their_mean_size": 10.8}, "DD-PBE0 against r²SCAN": {"on_each_member's_sign": {"agree": 14, "disagree": 0}, "on_each_pair's_order": {"agree": 85, "disagree": 0, "too_close_to_tell": 6}, "mean_difference": 1.41, "mean_absolute_difference_as_percent_of_the_mean_size": 196.7, "mean_absolute_difference_in_changes_between_members_as_percent_of_their_mean_size": 12.7}, "HISS against r²SCAN": {"on_each_member's_sign": {"agree": 14, "disagree": 0}, "on_each_pair's_order": {"agree": 81, "disagree": 2, "too_close_to_tell": 8}, "mean_difference": 1.44, "mean_absolute_difference_as_percent_of_the_mean_size": 200.9, "mean_absolute_difference_in_changes_between_members_as_percent_of_their_mean_size": 29.1}, "HSE06, relaxed against r²SCAN": {"on_each_member's_sign": {"agree": 12, "disagree": 0}, "on_each_pair's_order": {"agree": 60, "disagree": 0, "too_close_to_tell": 6}, "mean_difference": 0.961, "mean_absolute_difference_as_percent_of_the_mean_size": 130.1, "mean_absolute_difference_in_changes_between_members_as_percent_of_their_mean_size": 12.1}}}, {"quantity": "the level (+1/0) over the valence edge, in eV", "methods_and_checks": ["Plane-wave PAW DFT in our DFT code, in periodic amorphous cells of about 72 metal atoms that a learned potential quenched and r²SCAN relaxed. r²SCAN found the structures, and the hybrids are single points there. DD-PBE0 has 1/ε∞ of exact exchange, and HISS is a double range-separated hybrid. Each site is an O that was chosen at random, apart from its cell's others. \"HSE06, relaxed\" is no single point, but has each structure converged again in HSE06. At each charge DFT relaxed starting structures about the site. Where a first round of those gave a form of the wanted sort, with an even number of electrons, a learned potential proposed more. The lowest form of that sort was taken, which needn't be the lowest in the cell. Where hops were searched, it then settled, step by step, into any lower minimum that it reaches with its charge kept, either over less than 0.2 eV or, if that minimum is no hop away, by a way no higher than its lowest hop. The film wasn't annealed about it. At −1 it's the ion N³⁻ at the chosen O's site, or within 2.5 Å of it. At 0 that N has one hole, and at +1 it's bonded to a neighbouring O, wherever the two then lie. A lone N with two holes, or one that is bonded to several O, wasn't searched. A single hole counts as trapped if two atoms have at least 0.45 of its spin in r²SCAN, by Hirshfeld's moments. r²SCAN tends to spread a hole, and to distort the film too little about it. It may find none where a hybrid would, and the hybrids' single points may bind one too weakly. That, or a missed form, would make the correlation energy U too low. A formation energy has the Fermi level at the same method's conduction edge, counts N from ½N₂ and O from ½O₂ at rest, and has Kumagai and Oba's correction for a charge's images. A level (q/q′) is the Fermi level at which those charges' lowest forms tie. Unless they say otherwise, levels are counted from the same method's conduction edge in the perfect cell, with its atoms at rest, so a positive one is in the band. The valence edge is that cell's highest filled level, and a level under it means that the holes would rather be in the band. Two charges' forms may lie at different places, and what is calculated from both then includes the energy of that move. A site that has no such form, as one that traps nothing, has no value. At 30 sites of ten such defects in three compositions, r²SCAN's search was repeated with up to twice the starts and other random shakes. Of their 55 forms, 51 kept their energy within 0.05 eV. The other four differed by 0.3 to 0.5 eV (20 to 35% of r²SCAN's mean gap), two each way, so a search can miss a lower form. In cells four times as large, relaxed again in r²SCAN at the lower cutoff and with no new search, 55 formation energies moved by 0.13 eV, and 39 levels by 0.12 (root mean squares; both about 9% of that gap). Those of charged added O, of two holes and of two trapped electrons moved by up to 0.5. At the same structures, 16 r²SCAN levels differed in VASP by 0.04 eV, and 47 formation energies by 0.08 (root mean squares; 3 and 6% of that gap). From each method's conduction edge, 27 two-electron levels of added O, and of N, F or Cl in an O's place, lay on average 0.60 eV higher in r²SCAN than in the RPA with G₀W₀'s edge, and 0.42 higher in HSE06 (20 and 14% of G₀W₀'s gap). DD-PBE0's and HISS's differed from the RPA's by 2 and 4% of it (root mean squares). No energy or level of this defect in an amorphous film was compared with a measurement, so those and their trends with composition are unchecked. In crystals, the enthalpies of making Zn₃N₂, GaN and InN from their metals' oxides and N₂, with O₂ given off, were compared with measured ones, at 298 K and with r²SCAN's harmonic modes. HSE06's were 8% too low (0.39 eV for each N; a root mean square), which misses our bar of 0.2 eV, DD-PBE0's 8%, r²SCAN's 6% and HISS's 3%. HSE06's changes between metals were off by 22% of the measured changes, within our bar of 50%. In crystalline ZnO, the (0/−1) level's depth under the conduction edge was compared with a measured optical threshold. HSE06's was 45% too shallow (0.95 eV), which misses our bar of 0.3 eV, r²SCAN's 72%, DD-PBE0's 30% and HISS's 27%, though a threshold can overstate a level's depth. There HSE06 puts most of the neutral form's hole on N, as is observed. The level's change between oxides is unchecked. HSE06's gap of amorphous InGaZnO₄ is 21% under measured ones, and DD-PBE0's and HISS's are 8 to 9% over."], "members": [{"member": "cell 1, site 81 (InGaZn2)", "r²SCAN": 0.84, "HSE06": 1.91, "DD-PBE0": 2.37, "HISS": 2.3, "HSE06, relaxed": 1.93}, {"member": "cell 1, site 93 (In3Zn)", "r²SCAN": 1.24, "HSE06": 2.31, "DD-PBE0": 2.77, "HISS": 2.62, "HSE06, relaxed": 2.36}, {"member": "cell 2, site 106 (Ga2Zn)", "r²SCAN": 0.44, "HSE06": 1.58, "DD-PBE0": 2.05, "HISS": 2.03, "HSE06, relaxed": 1.65}, {"member": "cell 2, site 93 (In2GaZn)", "r²SCAN": 0.56, "HSE06": 1.62, "DD-PBE0": 2.08, "HISS": 1.97, "HSE06, relaxed": 1.67}, {"member": "cell 3, site 116 (In3Ga)", "r²SCAN": 0.22, "HSE06": 1.38, "DD-PBE0": 1.85, "HISS": 1.8}, {"member": "cell 3, site 140 (In2Zn2)", "r²SCAN": 0.32, "HSE06": 1.44, "DD-PBE0": 1.89, "HISS": 1.68, "HSE06, relaxed": 1.46}, {"member": "cell 4, site 117 (In2Zn2)", "note": "One of its forms is shallow in r²SCAN.", "r²SCAN": 0.76, "HSE06": 1.73, "DD-PBE0": 2.18, "HISS": 1.95}, {"member": "cell 4, site 157 (InGa2)", "r²SCAN": 0.85, "HSE06": 1.92, "DD-PBE0": 2.38, "HISS": 2.28}, {"member": "cell 5, site 157 (InGaZn)", "r²SCAN": 0.02, "HSE06": 1.07, "DD-PBE0": 1.52, "HISS": 1.39, "HSE06, relaxed": 1.09}, {"member": "cell 5, site 159 (GaZn3)", "r²SCAN": 1.49, "HSE06": 2.69, "DD-PBE0": 3.19, "HISS": 3.38, "HSE06, relaxed": 2.69}, {"member": "cell 6, site 117 (In2Zn)", "r²SCAN": 0.71, "HSE06": 1.58, "DD-PBE0": 2.02, "HISS": 1.81, "HSE06, relaxed": 1.65}, {"member": "cell 6, site 87 (In3Zn)", "r²SCAN": 0.88, "HSE06": 2.11, "DD-PBE0": 2.6, "HISS": 2.75, "HSE06, relaxed": 2.17}, {"member": "cell 7, site 105 (In2Zn)", "r²SCAN": 0.25, "HSE06": 1.34, "DD-PBE0": 1.79, "HISS": 1.69, "HSE06, relaxed": 1.35}, {"member": "cell 7, site 71 (In2Ga)", "r²SCAN": 0.46, "HSE06": 1.57, "DD-PBE0": 2.03, "HISS": 1.98, "HSE06, relaxed": 1.58}], "agreement": {"margin": 0.05, "all methods": {"on_each_member's_sign": {"agree": 13, "disagree": 0, "too_close_to_tell": 1}, "on_each_pair's_order": {"agree": 73, "disagree": 7, "too_close_to_tell": 11}}, "HSE06 against r²SCAN": {"on_each_member's_sign": {"agree": 13, "disagree": 0, "too_close_to_tell": 1}, "on_each_pair's_order": {"agree": 80, "disagree": 0, "too_close_to_tell": 11}, "mean_difference": 1.09, "mean_absolute_difference_as_percent_of_the_mean_size": 168.3, "mean_absolute_difference_in_changes_between_members_as_percent_of_their_mean_size": 21.4}, "DD-PBE0 against r²SCAN": {"on_each_member's_sign": {"agree": 13, "disagree": 0, "too_close_to_tell": 1}, "on_each_pair's_order": {"agree": 79, "disagree": 1, "too_close_to_tell": 11}, "mean_difference": 1.55, "mean_absolute_difference_as_percent_of_the_mean_size": 239.8, "mean_absolute_difference_in_changes_between_members_as_percent_of_their_mean_size": 24.6}, "HISS against r²SCAN": {"on_each_member's_sign": {"agree": 13, "disagree": 0, "too_close_to_tell": 1}, "on_each_pair's_order": {"agree": 73, "disagree": 7, "too_close_to_tell": 11}, "mean_difference": 1.47, "mean_absolute_difference_as_percent_of_the_mean_size": 227.8, "mean_absolute_difference_in_changes_between_members_as_percent_of_their_mean_size": 51.8}, "HSE06, relaxed against r²SCAN": {"on_each_member's_sign": {"agree": 10, "disagree": 0, "too_close_to_tell": 1}, "on_each_pair's_order": {"agree": 50, "disagree": 0, "too_close_to_tell": 5}, "mean_difference": 1.13, "mean_absolute_difference_as_percent_of_the_mean_size": 171.8, "mean_absolute_difference_in_changes_between_members_as_percent_of_their_mean_size": 19.4}}}, {"quantity": "the level (0/−1) over the valence edge, in eV", "methods_and_checks": ["Plane-wave PAW DFT in our DFT code, in periodic amorphous cells of about 72 metal atoms that a learned potential quenched and r²SCAN relaxed. r²SCAN found the structures, and the hybrids are single points there. DD-PBE0 has 1/ε∞ of exact exchange, and HISS is a double range-separated hybrid. Each site is an O that was chosen at random, apart from its cell's others. \"HSE06, relaxed\" is no single point, but has each structure converged again in HSE06. At each charge DFT relaxed starting structures about the site. Where a first round of those gave a form of the wanted sort, with an even number of electrons, a learned potential proposed more. The lowest form of that sort was taken, which needn't be the lowest in the cell. Where hops were searched, it then settled, step by step, into any lower minimum that it reaches with its charge kept, either over less than 0.2 eV or, if that minimum is no hop away, by a way no higher than its lowest hop. The film wasn't annealed about it. At −1 it's the ion N³⁻ at the chosen O's site, or within 2.5 Å of it. At 0 that N has one hole, and at +1 it's bonded to a neighbouring O, wherever the two then lie. A lone N with two holes, or one that is bonded to several O, wasn't searched. A single hole counts as trapped if two atoms have at least 0.45 of its spin in r²SCAN, by Hirshfeld's moments. r²SCAN tends to spread a hole, and to distort the film too little about it. It may find none where a hybrid would, and the hybrids' single points may bind one too weakly. That, or a missed form, would make the correlation energy U too low. A formation energy has the Fermi level at the same method's conduction edge, counts N from ½N₂ and O from ½O₂ at rest, and has Kumagai and Oba's correction for a charge's images. A level (q/q′) is the Fermi level at which those charges' lowest forms tie. Unless they say otherwise, levels are counted from the same method's conduction edge in the perfect cell, with its atoms at rest, so a positive one is in the band. The valence edge is that cell's highest filled level, and a level under it means that the holes would rather be in the band. Two charges' forms may lie at different places, and what is calculated from both then includes the energy of that move. A site that has no such form, as one that traps nothing, has no value. At 30 sites of ten such defects in three compositions, r²SCAN's search was repeated with up to twice the starts and other random shakes. Of their 55 forms, 51 kept their energy within 0.05 eV. The other four differed by 0.3 to 0.5 eV (20 to 35% of r²SCAN's mean gap), two each way, so a search can miss a lower form. In cells four times as large, relaxed again in r²SCAN at the lower cutoff and with no new search, 55 formation energies moved by 0.13 eV, and 39 levels by 0.12 (root mean squares; both about 9% of that gap). Those of charged added O, of two holes and of two trapped electrons moved by up to 0.5. At the same structures, 16 r²SCAN levels differed in VASP by 0.04 eV, and 47 formation energies by 0.08 (root mean squares; 3 and 6% of that gap). From each method's conduction edge, 27 two-electron levels of added O, and of N, F or Cl in an O's place, lay on average 0.60 eV higher in r²SCAN than in the RPA with G₀W₀'s edge, and 0.42 higher in HSE06 (20 and 14% of G₀W₀'s gap). DD-PBE0's and HISS's differed from the RPA's by 2 and 4% of it (root mean squares). No energy or level of this defect in an amorphous film was compared with a measurement, so those and their trends with composition are unchecked. In crystals, the enthalpies of making Zn₃N₂, GaN and InN from their metals' oxides and N₂, with O₂ given off, were compared with measured ones, at 298 K and with r²SCAN's harmonic modes. HSE06's were 8% too low (0.39 eV for each N; a root mean square), which misses our bar of 0.2 eV, DD-PBE0's 8%, r²SCAN's 6% and HISS's 3%. HSE06's changes between metals were off by 22% of the measured changes, within our bar of 50%. In crystalline ZnO, the (0/−1) level's depth under the conduction edge was compared with a measured optical threshold. HSE06's was 45% too shallow (0.95 eV), which misses our bar of 0.3 eV, r²SCAN's 72%, DD-PBE0's 30% and HISS's 27%, though a threshold can overstate a level's depth. There HSE06 puts most of the neutral form's hole on N, as is observed. The level's change between oxides is unchecked. HSE06's gap of amorphous InGaZnO₄ is 21% under measured ones, and DD-PBE0's and HISS's are 8 to 9% over."], "members": [{"member": "cell 1, site 81 (InGaZn2)", "r²SCAN": 0.73, "HSE06": 1.49, "DD-PBE0": 1.97, "HISS": 2.01, "HSE06, relaxed": 1.51}, {"member": "cell 1, site 93 (In3Zn)", "r²SCAN": 1.06, "HSE06": 1.88, "DD-PBE0": 2.37, "HISS": 2.56, "HSE06, relaxed": 1.89}, {"member": "cell 2, site 106 (Ga2Zn)", "r²SCAN": 0.89, "HSE06": 1.63, "DD-PBE0": 2.12, "HISS": 2.2, "HSE06, relaxed": 1.67}, {"member": "cell 2, site 93 (In2GaZn)", "r²SCAN": 0.64, "HSE06": 1.47, "DD-PBE0": 1.96, "HISS": 2.15, "HSE06, relaxed": 1.52}, {"member": "cell 3, site 116 (In3Ga)", "r²SCAN": 0.2, "HSE06": 0.99, "DD-PBE0": 1.47, "HISS": 1.55, "HSE06, relaxed": 1.04}, {"member": "cell 3, site 140 (In2Zn2)", "r²SCAN": 0.61, "HSE06": 1.3, "DD-PBE0": 1.77, "HISS": 1.79, "HSE06, relaxed": 1.32}, {"member": "cell 4, site 117 (In2Zn2)", "r²SCAN": 0.83, "HSE06": 1.64, "DD-PBE0": 2.13, "HISS": 2.32}, {"member": "cell 4, site 157 (InGa2)", "r²SCAN": 1.14, "HSE06": 2.01, "DD-PBE0": 2.52, "HISS": 2.77}, {"member": "cell 5, site 157 (InGaZn)", "r²SCAN": 0.9, "HSE06": 1.75, "DD-PBE0": 2.25, "HISS": 2.48, "HSE06, relaxed": 1.76}, {"member": "cell 5, site 159 (GaZn3)", "r²SCAN": 0.94, "HSE06": 1.65, "DD-PBE0": 2.13, "HISS": 2.18, "HSE06, relaxed": 1.66}, {"member": "cell 6, site 117 (In2Zn)", "note": "One of its forms is shallow in r²SCAN.", "r²SCAN": 1.45, "HSE06": 2.31, "DD-PBE0": 2.82, "HISS": 3.14, "HSE06, relaxed": 2.34}, {"member": "cell 6, site 87 (In3Zn)", "r²SCAN": 0.57, "HSE06": 1.32, "DD-PBE0": 1.8, "HISS": 1.96, "HSE06, relaxed": 1.35}, {"member": "cell 7, site 105 (In2Zn)", "r²SCAN": 0.89, "HSE06": 1.71, "DD-PBE0": 2.2, "HISS": 2.32, "HSE06, relaxed": 1.7}, {"member": "cell 7, site 71 (In2Ga)", "r²SCAN": 0.25, "HSE06": 1.01, "DD-PBE0": 1.49, "HISS": 1.53, "HSE06, relaxed": 1.0}], "agreement": {"margin": 0.05, "all methods": {"on_each_member's_sign": {"agree": 14, "disagree": 0}, "on_each_pair's_order": {"agree": 75, "disagree": 3, "too_close_to_tell": 13}}, "HSE06 against r²SCAN": {"on_each_member's_sign": {"agree": 14, "disagree": 0}, "on_each_pair's_order": {"agree": 79, "disagree": 0, "too_close_to_tell": 12}, "mean_difference": 0.79, "mean_absolute_difference_as_percent_of_the_mean_size": 99.6, "mean_absolute_difference_in_changes_between_members_as_percent_of_their_mean_size": 17.5}, "DD-PBE0 against r²SCAN": {"on_each_member's_sign": {"agree": 14, "disagree": 0}, "on_each_pair's_order": {"agree": 79, "disagree": 0, "too_close_to_tell": 12}, "mean_difference": 1.28, "mean_absolute_difference_as_percent_of_the_mean_size": 161.3, "mean_absolute_difference_in_changes_between_members_as_percent_of_their_mean_size": 20.6}, "HISS against r²SCAN": {"on_each_member's_sign": {"agree": 14, "disagree": 0}, "on_each_pair's_order": {"agree": 75, "disagree": 3, "too_close_to_tell": 13}, "mean_difference": 1.42, "mean_absolute_difference_as_percent_of_the_mean_size": 178.9, "mean_absolute_difference_in_changes_between_members_as_percent_of_their_mean_size": 48.1}, "HSE06, relaxed against r²SCAN": {"on_each_member's_sign": {"agree": 12, "disagree": 0}, "on_each_pair's_order": {"agree": 56, "disagree": 0, "too_close_to_tell": 10}, "mean_difference": 0.802, "mean_absolute_difference_as_percent_of_the_mean_size": 105.5, "mean_absolute_difference_in_changes_between_members_as_percent_of_their_mean_size": 18.0}}}, {"quantity": "the correlation energy U, which is the second electron's level less the first's, in eV", "methods_and_checks": ["Plane-wave PAW DFT in our DFT code, in periodic amorphous cells of about 72 metal atoms that a learned potential quenched and r²SCAN relaxed. r²SCAN found the structures, and the hybrids are single points there. DD-PBE0 has 1/ε∞ of exact exchange, and HISS is a double range-separated hybrid. Each site is an O that was chosen at random, apart from its cell's others. \"HSE06, relaxed\" is no single point, but has each structure converged again in HSE06. At each charge DFT relaxed starting structures about the site. Where a first round of those gave a form of the wanted sort, with an even number of electrons, a learned potential proposed more. The lowest form of that sort was taken, which needn't be the lowest in the cell. Where hops were searched, it then settled, step by step, into any lower minimum that it reaches with its charge kept, either over less than 0.2 eV or, if that minimum is no hop away, by a way no higher than its lowest hop. The film wasn't annealed about it. At −1 it's the ion N³⁻ at the chosen O's site, or within 2.5 Å of it. At 0 that N has one hole, and at +1 it's bonded to a neighbouring O, wherever the two then lie. A lone N with two holes, or one that is bonded to several O, wasn't searched. A single hole counts as trapped if two atoms have at least 0.45 of its spin in r²SCAN, by Hirshfeld's moments. r²SCAN tends to spread a hole, and to distort the film too little about it. It may find none where a hybrid would, and the hybrids' single points may bind one too weakly. That, or a missed form, would make the correlation energy U too low. A formation energy has the Fermi level at the same method's conduction edge, counts N from ½N₂ and O from ½O₂ at rest, and has Kumagai and Oba's correction for a charge's images. A level (q/q′) is the Fermi level at which those charges' lowest forms tie. Unless they say otherwise, levels are counted from the same method's conduction edge in the perfect cell, with its atoms at rest, so a positive one is in the band. The valence edge is that cell's highest filled level, and a level under it means that the holes would rather be in the band. Two charges' forms may lie at different places, and what is calculated from both then includes the energy of that move. A site that has no such form, as one that traps nothing, has no value. At 30 sites of ten such defects in three compositions, r²SCAN's search was repeated with up to twice the starts and other random shakes. Of their 55 forms, 51 kept their energy within 0.05 eV. The other four differed by 0.3 to 0.5 eV (20 to 35% of r²SCAN's mean gap), two each way, so a search can miss a lower form. In cells four times as large, relaxed again in r²SCAN at the lower cutoff and with no new search, 55 formation energies moved by 0.13 eV, and 39 levels by 0.12 (root mean squares; both about 9% of that gap). Those of charged added O, of two holes and of two trapped electrons moved by up to 0.5. At the same structures, 16 r²SCAN levels differed in VASP by 0.04 eV, and 47 formation energies by 0.08 (root mean squares; 3 and 6% of that gap). From each method's conduction edge, 27 two-electron levels of added O, and of N, F or Cl in an O's place, lay on average 0.60 eV higher in r²SCAN than in the RPA with G₀W₀'s edge, and 0.42 higher in HSE06 (20 and 14% of G₀W₀'s gap). DD-PBE0's and HISS's differed from the RPA's by 2 and 4% of it (root mean squares). No energy or level of this defect in an amorphous film was compared with a measurement, so those and their trends with composition are unchecked. In crystals, the enthalpies of making Zn₃N₂, GaN and InN from their metals' oxides and N₂, with O₂ given off, were compared with measured ones, at 298 K and with r²SCAN's harmonic modes. HSE06's were 8% too low (0.39 eV for each N; a root mean square), which misses our bar of 0.2 eV, DD-PBE0's 8%, r²SCAN's 6% and HISS's 3%. HSE06's changes between metals were off by 22% of the measured changes, within our bar of 50%. In crystalline ZnO, the (0/−1) level's depth under the conduction edge was compared with a measured optical threshold. HSE06's was 45% too shallow (0.95 eV), which misses our bar of 0.3 eV, r²SCAN's 72%, DD-PBE0's 30% and HISS's 27%, though a threshold can overstate a level's depth. There HSE06 puts most of the neutral form's hole on N, as is observed. The level's change between oxides is unchecked. HSE06's gap of amorphous InGaZnO₄ is 21% under measured ones, and DD-PBE0's and HISS's are 8 to 9% over."], "members": [{"member": "cell 1, site 81 (InGaZn2)", "r²SCAN": -0.11, "HSE06": -0.42, "DD-PBE0": -0.41, "HISS": -0.29, "HSE06, relaxed": -0.42}, {"member": "cell 1, site 93 (In3Zn)", "r²SCAN": -0.17, "HSE06": -0.43, "DD-PBE0": -0.39, "HISS": -0.06, "HSE06, relaxed": -0.47}, {"member": "cell 2, site 106 (Ga2Zn)", "r²SCAN": 0.45, "HSE06": 0.05, "DD-PBE0": 0.07, "HISS": 0.17, "HSE06, relaxed": 0.02}, {"member": "cell 2, site 93 (In2GaZn)", "r²SCAN": 0.08, "HSE06": -0.16, "DD-PBE0": -0.12, "HISS": 0.17, "HSE06, relaxed": -0.15}, {"member": "cell 3, site 116 (In3Ga)", "r²SCAN": -0.01, "HSE06": -0.38, "DD-PBE0": -0.38, "HISS": -0.25}, {"member": "cell 3, site 140 (In2Zn2)", "r²SCAN": 0.29, "HSE06": -0.14, "DD-PBE0": -0.12, "HISS": 0.11, "HSE06, relaxed": -0.14}, {"member": "cell 4, site 117 (In2Zn2)", "note": "One of its forms is shallow in r²SCAN.", "r²SCAN": 0.07, "HSE06": -0.1, "DD-PBE0": -0.04, "HISS": 0.38}, {"member": "cell 4, site 157 (InGa2)", "note": "Its charges' forms lie up to 2.4 Å apart.", "r²SCAN": 0.3, "HSE06": 0.09, "DD-PBE0": 0.13, "HISS": 0.49}, {"member": "cell 5, site 157 (InGaZn)", "note": "Its charges' forms lie up to 2.2 Å apart.", "r²SCAN": 0.88, "HSE06": 0.68, "DD-PBE0": 0.72, "HISS": 1.09, "HSE06, relaxed": 0.67}, {"member": "cell 5, site 159 (GaZn3)", "r²SCAN": -0.55, "HSE06": -1.04, "DD-PBE0": -1.06, "HISS": -1.2, "HSE06, relaxed": -1.03}, {"member": "cell 6, site 117 (In2Zn)", "note": "One of its forms is shallow in r²SCAN.", "r²SCAN": 0.74, "HSE06": 0.74, "DD-PBE0": 0.8, "HISS": 1.33, "HSE06, relaxed": 0.68}, {"member": "cell 6, site 87 (In3Zn)", "r²SCAN": -0.31, "HSE06": -0.79, "DD-PBE0": -0.79, "HISS": -0.79, "HSE06, relaxed": -0.82}, {"member": "cell 7, site 105 (In2Zn)", "r²SCAN": 0.64, "HSE06": 0.37, "DD-PBE0": 0.4, "HISS": 0.63, "HSE06, relaxed": 0.36}, {"member": "cell 7, site 71 (In2Ga)", "r²SCAN": -0.21, "HSE06": -0.56, "DD-PBE0": -0.54, "HISS": -0.45, "HSE06, relaxed": -0.58}], "agreement": {"margin": 0.05, "all methods": {"on_each_member's_sign": {"agree": 9, "disagree": 3, "too_close_to_tell": 2}, "on_each_pair's_order": {"agree": 79, "disagree": 7, "too_close_to_tell": 5}}, "HSE06 against r²SCAN": {"on_each_member's_sign": {"agree": 9, "disagree": 3, "too_close_to_tell": 2}, "on_each_pair's_order": {"agree": 81, "disagree": 1, "too_close_to_tell": 9}, "mean_difference": -0.299, "mean_absolute_difference_as_percent_of_the_mean_size": 86.9, "mean_absolute_difference_in_changes_between_members_as_percent_of_their_mean_size": 31.4}, "DD-PBE0 against r²SCAN": {"on_each_member's_sign": {"agree": 10, "disagree": 2, "too_close_to_tell": 2}, "on_each_pair's_order": {"agree": 81, "disagree": 3, "too_close_to_tell": 7}, "mean_difference": -0.273, "mean_absolute_difference_as_percent_of_the_mean_size": 81.9, "mean_absolute_difference_in_changes_between_members_as_percent_of_their_mean_size": 36.5}, "HISS against r²SCAN": {"on_each_member's_sign": {"agree": 13, "disagree": 0, "too_close_to_tell": 1}, "on_each_pair's_order": {"agree": 79, "disagree": 7, "too_close_to_tell": 5}, "mean_difference": -0.0543, "mean_absolute_difference_as_percent_of_the_mean_size": 78.2, "mean_absolute_difference_in_changes_between_members_as_percent_of_their_mean_size": 77.5}, "HSE06, relaxed against r²SCAN": {"on_each_member's_sign": {"agree": 8, "disagree": 2, "too_close_to_tell": 1}, "on_each_pair's_order": {"agree": 51, "disagree": 0, "too_close_to_tell": 4}, "mean_difference": -0.328, "mean_absolute_difference_as_percent_of_the_mean_size": 81.5, "mean_absolute_difference_in_changes_between_members_as_percent_of_their_mean_size": 27.7}}}, {"quantity": "the formation energy at charge +1, in eV", "methods_and_checks": ["Plane-wave PAW DFT in our DFT code, in periodic amorphous cells of about 72 metal atoms that a learned potential quenched and r²SCAN relaxed. r²SCAN found the structures, and the hybrids are single points there. DD-PBE0 has 1/ε∞ of exact exchange, and HISS is a double range-separated hybrid. Each site is an O that was chosen at random, apart from its cell's others. \"HSE06, relaxed\" is no single point, but has each structure converged again in HSE06. At each charge DFT relaxed starting structures about the site. Where a first round of those gave a form of the wanted sort, with an even number of electrons, a learned potential proposed more. The lowest form of that sort was taken, which needn't be the lowest in the cell. Where hops were searched, it then settled, step by step, into any lower minimum that it reaches with its charge kept, either over less than 0.2 eV or, if that minimum is no hop away, by a way no higher than its lowest hop. The film wasn't annealed about it. At −1 it's the ion N³⁻ at the chosen O's site, or within 2.5 Å of it. At 0 that N has one hole, and at +1 it's bonded to a neighbouring O, wherever the two then lie. A lone N with two holes, or one that is bonded to several O, wasn't searched. A single hole counts as trapped if two atoms have at least 0.45 of its spin in r²SCAN, by Hirshfeld's moments. r²SCAN tends to spread a hole, and to distort the film too little about it. It may find none where a hybrid would, and the hybrids' single points may bind one too weakly. That, or a missed form, would make the correlation energy U too low. A formation energy has the Fermi level at the same method's conduction edge, counts N from ½N₂ and O from ½O₂ at rest, and has Kumagai and Oba's correction for a charge's images. A level (q/q′) is the Fermi level at which those charges' lowest forms tie. Unless they say otherwise, levels are counted from the same method's conduction edge in the perfect cell, with its atoms at rest, so a positive one is in the band. The valence edge is that cell's highest filled level, and a level under it means that the holes would rather be in the band. Two charges' forms may lie at different places, and what is calculated from both then includes the energy of that move. A site that has no such form, as one that traps nothing, has no value. At 30 sites of ten such defects in three compositions, r²SCAN's search was repeated with up to twice the starts and other random shakes. Of their 55 forms, 51 kept their energy within 0.05 eV. The other four differed by 0.3 to 0.5 eV (20 to 35% of r²SCAN's mean gap), two each way, so a search can miss a lower form. In cells four times as large, relaxed again in r²SCAN at the lower cutoff and with no new search, 55 formation energies moved by 0.13 eV, and 39 levels by 0.12 (root mean squares; both about 9% of that gap). Those of charged added O, of two holes and of two trapped electrons moved by up to 0.5. At the same structures, 16 r²SCAN levels differed in VASP by 0.04 eV, and 47 formation energies by 0.08 (root mean squares; 3 and 6% of that gap). From each method's conduction edge, 27 two-electron levels of added O, and of N, F or Cl in an O's place, lay on average 0.60 eV higher in r²SCAN than in the RPA with G₀W₀'s edge, and 0.42 higher in HSE06 (20 and 14% of G₀W₀'s gap). DD-PBE0's and HISS's differed from the RPA's by 2 and 4% of it (root mean squares). No energy or level of this defect in an amorphous film was compared with a measurement, so those and their trends with composition are unchecked. In crystals, the enthalpies of making Zn₃N₂, GaN and InN from their metals' oxides and N₂, with O₂ given off, were compared with measured ones, at 298 K and with r²SCAN's harmonic modes. HSE06's were 8% too low (0.39 eV for each N; a root mean square), which misses our bar of 0.2 eV, DD-PBE0's 8%, r²SCAN's 6% and HISS's 3%. HSE06's changes between metals were off by 22% of the measured changes, within our bar of 50%. In crystalline ZnO, the (0/−1) level's depth under the conduction edge was compared with a measured optical threshold. HSE06's was 45% too shallow (0.95 eV), which misses our bar of 0.3 eV, r²SCAN's 72%, DD-PBE0's 30% and HISS's 27%, though a threshold can overstate a level's depth. There HSE06 puts most of the neutral form's hole on N, as is observed. The level's change between oxides is unchecked. HSE06's gap of amorphous InGaZnO₄ is 21% under measured ones, and DD-PBE0's and HISS's are 8 to 9% over."], "members": [{"member": "cell 1, site 81 (InGaZn2)", "r²SCAN": 5.24, "HSE06": 5.42, "DD-PBE0": 5.81, "HISS": 6.09, "HSE06, relaxed": 5.44}, {"member": "cell 1, site 93 (In3Zn)", "r²SCAN": 4.75, "HSE06": 4.83, "DD-PBE0": 5.23, "HISS": 5.49, "HSE06, relaxed": 4.83}, {"member": "cell 2, site 106 (Ga2Zn)", "r²SCAN": 5.23, "HSE06": 5.28, "DD-PBE0": 5.66, "HISS": 5.8, "HSE06, relaxed": 5.29}, {"member": "cell 2, site 93 (In2GaZn)", "r²SCAN": 5.32, "HSE06": 5.37, "DD-PBE0": 5.74, "HISS": 5.9, "HSE06, relaxed": 5.38}, {"member": "cell 3, site 116 (In3Ga)", "r²SCAN": 5.66, "HSE06": 5.72, "DD-PBE0": 6.1, "HISS": 6.38}, {"member": "cell 3, site 140 (In2Zn2)", "r²SCAN": 5.68, "HSE06": 5.86, "DD-PBE0": 6.27, "HISS": 6.73, "HSE06, relaxed": 5.87}, {"member": "cell 4, site 117 (In2Zn2)", "note": "One of its forms is shallow in r²SCAN.", "r²SCAN": 5.08, "HSE06": 5.29, "DD-PBE0": 5.7, "HISS": 6.07, "HSE06, relaxed": 5.29}, {"member": "cell 4, site 157 (InGa2)", "r²SCAN": 5.23, "HSE06": 5.33, "DD-PBE0": 5.72, "HISS": 5.99, "HSE06, relaxed": 5.37}, {"member": "cell 5, site 157 (InGaZn)", "r²SCAN": 5.76, "HSE06": 5.91, "DD-PBE0": 6.3, "HISS": 6.54, "HSE06, relaxed": 5.92}, {"member": "cell 5, site 159 (GaZn3)", "r²SCAN": 4.08, "HSE06": 4.13, "DD-PBE0": 4.49, "HISS": 4.52, "HSE06, relaxed": 4.15}, {"member": "cell 6, site 117 (In2Zn)", "r²SCAN": 5.08, "HSE06": 5.4, "DD-PBE0": 5.81, "HISS": 6.25, "HSE06, relaxed": 5.39}, {"member": "cell 6, site 87 (In3Zn)", "r²SCAN": 5.13, "HSE06": 5.08, "DD-PBE0": 5.45, "HISS": 5.51, "HSE06, relaxed": 5.08}, {"member": "cell 7, site 105 (In2Zn)", "r²SCAN": 5.31, "HSE06": 5.39, "DD-PBE0": 5.78, "HISS": 6.02, "HSE06, relaxed": 5.41}, {"member": "cell 7, site 71 (In2Ga)", "r²SCAN": 5.34, "HSE06": 5.43, "DD-PBE0": 5.81, "HISS": 6.02, "HSE06, relaxed": 5.44}], "agreement": {"margin": 0.05, "all methods": {"on_each_member's_sign": {"agree": 14, "disagree": 0}, "on_each_pair's_order": {"agree": 61, "disagree": 14, "too_close_to_tell": 16}}, "HSE06 against r²SCAN": {"on_each_member's_sign": {"agree": 14, "disagree": 0}, "on_each_pair's_order": {"agree": 68, "disagree": 2, "too_close_to_tell": 21}, "mean_difference": 0.111, "mean_absolute_difference_as_percent_of_the_mean_size": 2.3, "mean_absolute_difference_in_changes_between_members_as_percent_of_their_mean_size": 22.7}, "DD-PBE0 against r²SCAN": {"on_each_member's_sign": {"agree": 14, "disagree": 0}, "on_each_pair's_order": {"agree": 67, "disagree": 4, "too_close_to_tell": 20}, "mean_difference": 0.499, "mean_absolute_difference_as_percent_of_the_mean_size": 9.6, "mean_absolute_difference_in_changes_between_members_as_percent_of_their_mean_size": 26.6}, "HISS against r²SCAN": {"on_each_member's_sign": {"agree": 14, "disagree": 0}, "on_each_pair's_order": {"agree": 61, "disagree": 14, "too_close_to_tell": 16}, "mean_difference": 0.744, "mean_absolute_difference_as_percent_of_the_mean_size": 14.3, "mean_absolute_difference_in_changes_between_members_as_percent_of_their_mean_size": 57.9}, "HSE06, relaxed against r²SCAN": {"on_each_member's_sign": {"agree": 13, "disagree": 0}, "on_each_pair's_order": {"agree": 56, "disagree": 2, "too_close_to_tell": 20}, "mean_difference": 0.125, "mean_absolute_difference_as_percent_of_the_mean_size": 2.6, "mean_absolute_difference_in_changes_between_members_as_percent_of_their_mean_size": 23.9}}}, {"quantity": "the formation energy at charge 0, in eV", "methods_and_checks": ["Plane-wave PAW DFT in our DFT code, in periodic amorphous cells of about 72 metal atoms that a learned potential quenched and r²SCAN relaxed. r²SCAN found the structures, and the hybrids are single points there. DD-PBE0 has 1/ε∞ of exact exchange, and HISS is a double range-separated hybrid. Each site is an O that was chosen at random, apart from its cell's others. \"HSE06, relaxed\" is no single point, but has each structure converged again in HSE06. At each charge DFT relaxed starting structures about the site. Where a first round of those gave a form of the wanted sort, with an even number of electrons, a learned potential proposed more. The lowest form of that sort was taken, which needn't be the lowest in the cell. Where hops were searched, it then settled, step by step, into any lower minimum that it reaches with its charge kept, either over less than 0.2 eV or, if that minimum is no hop away, by a way no higher than its lowest hop. The film wasn't annealed about it. At −1 it's the ion N³⁻ at the chosen O's site, or within 2.5 Å of it. At 0 that N has one hole, and at +1 it's bonded to a neighbouring O, wherever the two then lie. A lone N with two holes, or one that is bonded to several O, wasn't searched. A single hole counts as trapped if two atoms have at least 0.45 of its spin in r²SCAN, by Hirshfeld's moments. r²SCAN tends to spread a hole, and to distort the film too little about it. It may find none where a hybrid would, and the hybrids' single points may bind one too weakly. That, or a missed form, would make the correlation energy U too low. A formation energy has the Fermi level at the same method's conduction edge, counts N from ½N₂ and O from ½O₂ at rest, and has Kumagai and Oba's correction for a charge's images. A level (q/q′) is the Fermi level at which those charges' lowest forms tie. Unless they say otherwise, levels are counted from the same method's conduction edge in the perfect cell, with its atoms at rest, so a positive one is in the band. The valence edge is that cell's highest filled level, and a level under it means that the holes would rather be in the band. Two charges' forms may lie at different places, and what is calculated from both then includes the energy of that move. A site that has no such form, as one that traps nothing, has no value. At 30 sites of ten such defects in three compositions, r²SCAN's search was repeated with up to twice the starts and other random shakes. Of their 55 forms, 51 kept their energy within 0.05 eV. The other four differed by 0.3 to 0.5 eV (20 to 35% of r²SCAN's mean gap), two each way, so a search can miss a lower form. In cells four times as large, relaxed again in r²SCAN at the lower cutoff and with no new search, 55 formation energies moved by 0.13 eV, and 39 levels by 0.12 (root mean squares; both about 9% of that gap). Those of charged added O, of two holes and of two trapped electrons moved by up to 0.5. At the same structures, 16 r²SCAN levels differed in VASP by 0.04 eV, and 47 formation energies by 0.08 (root mean squares; 3 and 6% of that gap). From each method's conduction edge, 27 two-electron levels of added O, and of N, F or Cl in an O's place, lay on average 0.60 eV higher in r²SCAN than in the RPA with G₀W₀'s edge, and 0.42 higher in HSE06 (20 and 14% of G₀W₀'s gap). DD-PBE0's and HISS's differed from the RPA's by 2 and 4% of it (root mean squares). No energy or level of this defect in an amorphous film was compared with a measurement, so those and their trends with composition are unchecked. In crystals, the enthalpies of making Zn₃N₂, GaN and InN from their metals' oxides and N₂, with O₂ given off, were compared with measured ones, at 298 K and with r²SCAN's harmonic modes. HSE06's were 8% too low (0.39 eV for each N; a root mean square), which misses our bar of 0.2 eV, DD-PBE0's 8%, r²SCAN's 6% and HISS's 3%. HSE06's changes between metals were off by 22% of the measured changes, within our bar of 50%. In crystalline ZnO, the (0/−1) level's depth under the conduction edge was compared with a measured optical threshold. HSE06's was 45% too shallow (0.95 eV), which misses our bar of 0.3 eV, r²SCAN's 72%, DD-PBE0's 30% and HISS's 27%, though a threshold can overstate a level's depth. There HSE06 puts most of the neutral form's hole on N, as is observed. The level's change between oxides is unchecked. HSE06's gap of amorphous InGaZnO₄ is 21% under measured ones, and DD-PBE0's and HISS's are 8 to 9% over."], "members": [{"member": "cell 1, site 81 (InGaZn2)", "note": "Its own metals are GaZn2.", "r²SCAN": 4.8, "HSE06": 4.93, "DD-PBE0": 4.95, "HISS": 5.09, "HSE06, relaxed": 4.92}, {"member": "cell 1, site 93 (In3Zn)", "note": "Its own metals are In2Zn. ", "r²SCAN": 4.71, "HSE06": 4.75, "DD-PBE0": 4.75, "HISS": 4.82, "HSE06, relaxed": 4.74}, {"member": "cell 2, site 106 (Ga2Zn)", "r²SCAN": 4.51, "HSE06": 4.61, "DD-PBE0": 4.62, "HISS": 4.68, "HSE06, relaxed": 4.61}, {"member": "cell 2, site 93 (In2GaZn)", "note": "Its own metals are In2Zn.", "r²SCAN": 4.72, "HSE06": 4.74, "DD-PBE0": 4.73, "HISS": 4.73, "HSE06, relaxed": 4.72}, {"member": "cell 3, site 116 (In3Ga)", "r²SCAN": 4.67, "HSE06": 4.78, "DD-PBE0": 4.8, "HISS": 4.95, "HSE06, relaxed": 4.74}, {"member": "cell 3, site 140 (In2Zn2)", "r²SCAN": 4.8, "HSE06": 4.98, "DD-PBE0": 5.01, "HISS": 5.17, "HSE06, relaxed": 4.97}, {"member": "cell 4, site 117 (In2Zn2)", "r²SCAN": 4.58, "HSE06": 4.65, "DD-PBE0": 4.66, "HISS": 4.71}, {"member": "cell 4, site 157 (InGa2)", "r²SCAN": 4.82, "HSE06": 4.88, "DD-PBE0": 4.88, "HISS": 4.96}, {"member": "cell 5, site 157 (InGaZn)", "r²SCAN": 4.62, "HSE06": 4.72, "DD-PBE0": 4.72, "HISS": 4.76, "HSE06, relaxed": 4.71}, {"member": "cell 5, site 159 (GaZn3)", "r²SCAN": 4.41, "HSE06": 4.56, "DD-PBE0": 4.58, "HISS": 4.73, "HSE06, relaxed": 4.54}, {"member": "cell 6, site 117 (In2Zn)", "r²SCAN": 4.49, "HSE06": 4.6, "DD-PBE0": 4.61, "HISS": 4.73, "HSE06, relaxed": 4.6}, {"member": "cell 6, site 87 (In3Zn)", "r²SCAN": 4.71, "HSE06": 4.81, "DD-PBE0": 4.83, "HISS": 4.93, "HSE06, relaxed": 4.8}, {"member": "cell 7, site 105 (In2Zn)", "r²SCAN": 4.45, "HSE06": 4.5, "DD-PBE0": 4.5, "HISS": 4.57, "HSE06, relaxed": 4.49}, {"member": "cell 7, site 71 (In2Ga)", "r²SCAN": 4.69, "HSE06": 4.76, "DD-PBE0": 4.77, "HISS": 4.86, "HSE06, relaxed": 4.76}], "agreement": {"margin": 0.05, "all methods": {"on_each_member's_sign": {"agree": 14, "disagree": 0}, "on_each_pair's_order": {"agree": 57, "disagree": 0, "too_close_to_tell": 34}}, "HSE06 against r²SCAN": {"on_each_member's_sign": {"agree": 14, "disagree": 0}, "on_each_pair's_order": {"agree": 66, "disagree": 0, "too_close_to_tell": 25}, "mean_difference": 0.0921, "mean_absolute_difference_as_percent_of_the_mean_size": 2.0, "mean_absolute_difference_in_changes_between_members_as_percent_of_their_mean_size": 32.3}, "DD-PBE0 against r²SCAN": {"on_each_member's_sign": {"agree": 14, "disagree": 0}, "on_each_pair's_order": {"agree": 65, "disagree": 0, "too_close_to_tell": 26}, "mean_difference": 0.102, "mean_absolute_difference_as_percent_of_the_mean_size": 2.2, "mean_absolute_difference_in_changes_between_members_as_percent_of_their_mean_size": 40.0}, "HISS against r²SCAN": {"on_each_member's_sign": {"agree": 14, "disagree": 0}, "on_each_pair's_order": {"agree": 59, "disagree": 0, "too_close_to_tell": 32}, "mean_difference": 0.194, "mean_absolute_difference_as_percent_of_the_mean_size": 4.2, "mean_absolute_difference_in_changes_between_members_as_percent_of_their_mean_size": 71.7}, "HSE06, relaxed against r²SCAN": {"on_each_member's_sign": {"agree": 12, "disagree": 0}, "on_each_pair's_order": {"agree": 48, "disagree": 0, "too_close_to_tell": 18}, "mean_difference": 0.085, "mean_absolute_difference_as_percent_of_the_mean_size": 1.8, "mean_absolute_difference_in_changes_between_members_as_percent_of_their_mean_size": 35.0}}}, {"quantity": "the formation energy at charge −1, in eV", "methods_and_checks": ["Plane-wave PAW DFT in our DFT code, in periodic amorphous cells of about 72 metal atoms that a learned potential quenched and r²SCAN relaxed. r²SCAN found the structures, and the hybrids are single points there. DD-PBE0 has 1/ε∞ of exact exchange, and HISS is a double range-separated hybrid. Each site is an O that was chosen at random, apart from its cell's others. \"HSE06, relaxed\" is no single point, but has each structure converged again in HSE06. At each charge DFT relaxed starting structures about the site. Where a first round of those gave a form of the wanted sort, with an even number of electrons, a learned potential proposed more. The lowest form of that sort was taken, which needn't be the lowest in the cell. Where hops were searched, it then settled, step by step, into any lower minimum that it reaches with its charge kept, either over less than 0.2 eV or, if that minimum is no hop away, by a way no higher than its lowest hop. The film wasn't annealed about it. At −1 it's the ion N³⁻ at the chosen O's site, or within 2.5 Å of it. At 0 that N has one hole, and at +1 it's bonded to a neighbouring O, wherever the two then lie. A lone N with two holes, or one that is bonded to several O, wasn't searched. A single hole counts as trapped if two atoms have at least 0.45 of its spin in r²SCAN, by Hirshfeld's moments. r²SCAN tends to spread a hole, and to distort the film too little about it. It may find none where a hybrid would, and the hybrids' single points may bind one too weakly. That, or a missed form, would make the correlation energy U too low. A formation energy has the Fermi level at the same method's conduction edge, counts N from ½N₂ and O from ½O₂ at rest, and has Kumagai and Oba's correction for a charge's images. A level (q/q′) is the Fermi level at which those charges' lowest forms tie. Unless they say otherwise, levels are counted from the same method's conduction edge in the perfect cell, with its atoms at rest, so a positive one is in the band. The valence edge is that cell's highest filled level, and a level under it means that the holes would rather be in the band. Two charges' forms may lie at different places, and what is calculated from both then includes the energy of that move. A site that has no such form, as one that traps nothing, has no value. At 30 sites of ten such defects in three compositions, r²SCAN's search was repeated with up to twice the starts and other random shakes. Of their 55 forms, 51 kept their energy within 0.05 eV. The other four differed by 0.3 to 0.5 eV (20 to 35% of r²SCAN's mean gap), two each way, so a search can miss a lower form. In cells four times as large, relaxed again in r²SCAN at the lower cutoff and with no new search, 55 formation energies moved by 0.13 eV, and 39 levels by 0.12 (root mean squares; both about 9% of that gap). Those of charged added O, of two holes and of two trapped electrons moved by up to 0.5. At the same structures, 16 r²SCAN levels differed in VASP by 0.04 eV, and 47 formation energies by 0.08 (root mean squares; 3 and 6% of that gap). From each method's conduction edge, 27 two-electron levels of added O, and of N, F or Cl in an O's place, lay on average 0.60 eV higher in r²SCAN than in the RPA with G₀W₀'s edge, and 0.42 higher in HSE06 (20 and 14% of G₀W₀'s gap). DD-PBE0's and HISS's differed from the RPA's by 2 and 4% of it (root mean squares). No energy or level of this defect in an amorphous film was compared with a measurement, so those and their trends with composition are unchecked. In crystals, the enthalpies of making Zn₃N₂, GaN and InN from their metals' oxides and N₂, with O₂ given off, were compared with measured ones, at 298 K and with r²SCAN's harmonic modes. HSE06's were 8% too low (0.39 eV for each N; a root mean square), which misses our bar of 0.2 eV, DD-PBE0's 8%, r²SCAN's 6% and HISS's 3%. HSE06's changes between metals were off by 22% of the measured changes, within our bar of 50%. In crystalline ZnO, the (0/−1) level's depth under the conduction edge was compared with a measured optical threshold. HSE06's was 45% too shallow (0.95 eV), which misses our bar of 0.3 eV, r²SCAN's 72%, DD-PBE0's 30% and HISS's 27%, though a threshold can overstate a level's depth. There HSE06 puts most of the neutral form's hole on N, as is observed. The level's change between oxides is unchecked. HSE06's gap of amorphous InGaZnO₄ is 21% under measured ones, and DD-PBE0's and HISS's are 8 to 9% over."], "members": [{"member": "cell 1, site 81 (InGaZn2)", "r²SCAN": 4.26, "HSE06": 4.02, "DD-PBE0": 3.68, "HISS": 3.81, "HSE06, relaxed": 3.98}, {"member": "cell 1, site 93 (In3Zn)", "note": "Its own metals are In2GaZn. ", "r²SCAN": 4.49, "HSE06": 4.23, "DD-PBE0": 3.89, "HISS": 4.08, "HSE06, relaxed": 4.19}, {"member": "cell 2, site 106 (Ga2Zn)", "note": "Its own metals are Ga2Zn2.", "r²SCAN": 4.24, "HSE06": 3.98, "DD-PBE0": 3.64, "HISS": 3.73, "HSE06, relaxed": 3.94}, {"member": "cell 2, site 93 (In2GaZn)", "r²SCAN": 4.2, "HSE06": 3.95, "DD-PBE0": 3.6, "HISS": 3.73, "HSE06, relaxed": 3.9}, {"member": "cell 3, site 116 (In3Ga)", "r²SCAN": 3.67, "HSE06": 3.46, "DD-PBE0": 3.12, "HISS": 3.26, "HSE06, relaxed": 3.42}, {"member": "cell 3, site 140 (In2Zn2)", "r²SCAN": 4.2, "HSE06": 3.96, "DD-PBE0": 3.63, "HISS": 3.73, "HSE06, relaxed": 3.93}, {"member": "cell 4, site 117 (In2Zn2)", "r²SCAN": 4.15, "HSE06": 3.91, "DD-PBE0": 3.57, "HISS": 3.73, "HSE06, relaxed": 3.89}, {"member": "cell 4, site 157 (InGa2)", "note": "Its own metals are InGa2Zn.", "r²SCAN": 4.7, "HSE06": 4.52, "DD-PBE0": 4.19, "HISS": 4.43}, {"member": "cell 5, site 157 (InGaZn)", "r²SCAN": 4.36, "HSE06": 4.2, "DD-PBE0": 3.87, "HISS": 4.08, "HSE06, relaxed": 4.17}, {"member": "cell 5, site 159 (GaZn3)", "r²SCAN": 4.19, "HSE06": 3.95, "DD-PBE0": 3.61, "HISS": 3.75, "HSE06, relaxed": 3.91}, {"member": "cell 6, site 117 (In2Zn)", "note": "Its own metals are In2Zn2. One of its forms is shallow in r²SCAN.", "r²SCAN": 4.64, "HSE06": 4.53, "DD-PBE0": 4.21, "HISS": 4.54, "HSE06, relaxed": 4.49}, {"member": "cell 6, site 87 (In3Zn)", "r²SCAN": 3.98, "HSE06": 3.74, "DD-PBE0": 3.4, "HISS": 3.57, "HSE06, relaxed": 3.71}, {"member": "cell 7, site 105 (In2Zn)", "note": "Its own metals are In2Zn2.", "r²SCAN": 4.22, "HSE06": 3.97, "DD-PBE0": 3.63, "HISS": 3.75, "HSE06, relaxed": 3.93}, {"member": "cell 7, site 71 (In2Ga)", "note": "Its own metals are In2Ga2.", "r²SCAN": 3.83, "HSE06": 3.54, "DD-PBE0": 3.19, "HISS": 3.25, "HSE06, relaxed": 3.5}], "agreement": {"margin": 0.05, "all methods": {"on_each_member's_sign": {"agree": 14, "disagree": 0}, "on_each_pair's_order": {"agree": 70, "disagree": 1, "too_close_to_tell": 20}}, "HSE06 against r²SCAN": {"on_each_member's_sign": {"agree": 14, "disagree": 0}, "on_each_pair's_order": {"agree": 74, "disagree": 0, "too_close_to_tell": 17}, "mean_difference": -0.226, "mean_absolute_difference_as_percent_of_the_mean_size": 5.4, "mean_absolute_difference_in_changes_between_members_as_percent_of_their_mean_size": 15.6}, "DD-PBE0 against r²SCAN": {"on_each_member's_sign": {"agree": 14, "disagree": 0}, "on_each_pair's_order": {"agree": 73, "disagree": 0, "too_close_to_tell": 18}, "mean_difference": -0.564, "mean_absolute_difference_as_percent_of_the_mean_size": 13.4, "mean_absolute_difference_in_changes_between_members_as_percent_of_their_mean_size": 18.0}, "HISS against r²SCAN": {"on_each_member's_sign": {"agree": 14, "disagree": 0}, "on_each_pair's_order": {"agree": 71, "disagree": 1, "too_close_to_tell": 19}, "mean_difference": -0.406, "mean_absolute_difference_as_percent_of_the_mean_size": 9.6, "mean_absolute_difference_in_changes_between_members_as_percent_of_their_mean_size": 39.7}, "HSE06, relaxed against r²SCAN": {"on_each_member's_sign": {"agree": 13, "disagree": 0}, "on_each_pair's_order": {"agree": 59, "disagree": 0, "too_close_to_tell": 19}, "mean_difference": -0.267, "mean_absolute_difference_as_percent_of_the_mean_size": 6.4, "mean_absolute_difference_in_changes_between_members_as_percent_of_their_mean_size": 18.0}}}, {"quantity": "the energy of filling the same site's vacancy from ½N₂, from charge 0 to −1, with electrons at the conduction edge, in eV", "methods_and_checks": ["Plane-wave PAW DFT in our DFT code, in periodic amorphous cells of about 72 metal atoms that a learned potential quenched and r²SCAN relaxed. r²SCAN found the structures, and the hybrids are single points there. DD-PBE0 has 1/ε∞ of exact exchange, and HISS is a double range-separated hybrid. Each site is an O that was chosen at random, apart from its cell's others. \"HSE06, relaxed\" is no single point, but has each structure converged again in HSE06. At each charge DFT relaxed starting structures about the site. Where a first round of those gave a form of the wanted sort, with an even number of electrons, a learned potential proposed more. The lowest form of that sort was taken, which needn't be the lowest in the cell. Where hops were searched, it then settled, step by step, into any lower minimum that it reaches with its charge kept, either over less than 0.2 eV or, if that minimum is no hop away, by a way no higher than its lowest hop. The film wasn't annealed about it. At −1 it's the ion N³⁻ at the chosen O's site, or within 2.5 Å of it. At 0 that N has one hole, and at +1 it's bonded to a neighbouring O, wherever the two then lie. A lone N with two holes, or one that is bonded to several O, wasn't searched. A single hole counts as trapped if two atoms have at least 0.45 of its spin in r²SCAN, by Hirshfeld's moments. r²SCAN tends to spread a hole, and to distort the film too little about it. It may find none where a hybrid would, and the hybrids' single points may bind one too weakly. That, or a missed form, would make the correlation energy U too low. A formation energy has the Fermi level at the same method's conduction edge, counts N from ½N₂ and O from ½O₂ at rest, and has Kumagai and Oba's correction for a charge's images. A level (q/q′) is the Fermi level at which those charges' lowest forms tie. Unless they say otherwise, levels are counted from the same method's conduction edge in the perfect cell, with its atoms at rest, so a positive one is in the band. The valence edge is that cell's highest filled level, and a level under it means that the holes would rather be in the band. Two charges' forms may lie at different places, and what is calculated from both then includes the energy of that move. A site that has no such form, as one that traps nothing, has no value. At 30 sites of ten such defects in three compositions, r²SCAN's search was repeated with up to twice the starts and other random shakes. Of their 55 forms, 51 kept their energy within 0.05 eV. The other four differed by 0.3 to 0.5 eV (20 to 35% of r²SCAN's mean gap), two each way, so a search can miss a lower form. In cells four times as large, relaxed again in r²SCAN at the lower cutoff and with no new search, 55 formation energies moved by 0.13 eV, and 39 levels by 0.12 (root mean squares; both about 9% of that gap). Those of charged added O, of two holes and of two trapped electrons moved by up to 0.5. At the same structures, 16 r²SCAN levels differed in VASP by 0.04 eV, and 47 formation energies by 0.08 (root mean squares; 3 and 6% of that gap). From each method's conduction edge, 27 two-electron levels of added O, and of N, F or Cl in an O's place, lay on average 0.60 eV higher in r²SCAN than in the RPA with G₀W₀'s edge, and 0.42 higher in HSE06 (20 and 14% of G₀W₀'s gap). DD-PBE0's and HISS's differed from the RPA's by 2 and 4% of it (root mean squares). No energy or level of this defect in an amorphous film was compared with a measurement, so those and their trends with composition are unchecked. In crystals, the enthalpies of making Zn₃N₂, GaN and InN from their metals' oxides and N₂, with O₂ given off, were compared with measured ones, at 298 K and with r²SCAN's harmonic modes. HSE06's were 8% too low (0.39 eV for each N; a root mean square), which misses our bar of 0.2 eV, DD-PBE0's 8%, r²SCAN's 6% and HISS's 3%. HSE06's changes between metals were off by 22% of the measured changes, within our bar of 50%. In crystalline ZnO, the (0/−1) level's depth under the conduction edge was compared with a measured optical threshold. HSE06's was 45% too shallow (0.95 eV), which misses our bar of 0.3 eV, r²SCAN's 72%, DD-PBE0's 30% and HISS's 27%, though a threshold can overstate a level's depth. There HSE06 puts most of the neutral form's hole on N, as is observed. The level's change between oxides is unchecked. HSE06's gap of amorphous InGaZnO₄ is 21% under measured ones, and DD-PBE0's and HISS's are 8 to 9% over."], "members": [{"member": "cell 1, site 81 (InGaZn2)", "r²SCAN": -0.07, "HSE06": -0.19, "DD-PBE0": -0.59, "HISS": -1.01, "HSE06, relaxed": -0.21}, {"member": "cell 2, site 106 (Ga2Zn)", "r²SCAN": 0.35, "HSE06": 0.22, "DD-PBE0": -0.18, "HISS": -0.55, "HSE06, relaxed": 0.18}, {"member": "cell 2, site 93 (In2GaZn)", "r²SCAN": 0.26, "HSE06": 0.29, "DD-PBE0": -0.1, "HISS": -0.35, "HSE06, relaxed": 0.26}, {"member": "cell 3, site 116 (In3Ga)", "r²SCAN": -0.28, "HSE06": -0.28, "DD-PBE0": -0.66, "HISS": -0.97, "HSE06, relaxed": -0.3}, {"member": "cell 3, site 140 (In2Zn2)", "r²SCAN": 0.19, "HSE06": 0.08, "DD-PBE0": -0.31, "HISS": -0.66, "HSE06, relaxed": 0.05}, {"member": "cell 4, site 117 (In2Zn2)", "note": "The bare vacancy is shallow in r²SCAN.", "r²SCAN": 0.78, "HSE06": 0.77, "DD-PBE0": 0.4, "HISS": 0.19, "HSE06, relaxed": 0.73}, {"member": "cell 4, site 157 (InGa2)", "note": "The bare vacancy is shallow in r²SCAN.", "r²SCAN": 1.21, "HSE06": 1.32, "DD-PBE0": 0.95, "HISS": 0.8}, {"member": "cell 5, site 157 (InGaZn)", "r²SCAN": 0.87, "HSE06": 0.89, "DD-PBE0": 0.52, "HISS": 0.33, "HSE06, relaxed": 0.86}, {"member": "cell 5, site 159 (GaZn3)", "r²SCAN": -0.02, "HSE06": -0.09, "DD-PBE0": -0.47, "HISS": -0.62, "HSE06, relaxed": -0.12}, {"member": "cell 6, site 117 (In2Zn)", "r²SCAN": 1.18, "HSE06": 1.21, "DD-PBE0": 0.83, "HISS": 0.68, "HSE06, relaxed": 1.17}, {"member": "cell 6, site 87 (In3Zn)", "r²SCAN": 0.19, "HSE06": 0.28, "DD-PBE0": -0.09, "HISS": -0.22, "HSE06, relaxed": 0.24}, {"member": "cell 7, site 105 (In2Zn)", "note": "The bare vacancy is shallow in r²SCAN.", "r²SCAN": 0.77, "HSE06": 0.83, "DD-PBE0": 0.46, "HISS": 0.34, "HSE06, relaxed": 0.85}, {"member": "cell 7, site 71 (In2Ga)", "r²SCAN": 0.85, "HSE06": 0.78, "DD-PBE0": 0.38, "HISS": 0.08, "HSE06, relaxed": 0.73}], "agreement": {"margin": 0.05, "all methods": {"on_each_member's_sign": {"agree": 8, "disagree": 4, "too_close_to_tell": 1}, "on_each_pair's_order": {"agree": 65, "disagree": 5, "too_close_to_tell": 8}}, "HSE06 against r²SCAN": {"on_each_member's_sign": {"agree": 12, "disagree": 0, "too_close_to_tell": 1}, "on_each_pair's_order": {"agree": 68, "disagree": 2, "too_close_to_tell": 8}, "mean_difference": -0.0131, "mean_absolute_difference_as_percent_of_the_mean_size": 12.1, "mean_absolute_difference_in_changes_between_members_as_percent_of_their_mean_size": 16.5}, "DD-PBE0 against r²SCAN": {"on_each_member's_sign": {"agree": 8, "disagree": 4, "too_close_to_tell": 1}, "on_each_pair's_order": {"agree": 68, "disagree": 3, "too_close_to_tell": 7}, "mean_difference": -0.395, "mean_absolute_difference_as_percent_of_the_mean_size": 73.2, "mean_absolute_difference_in_changes_between_members_as_percent_of_their_mean_size": 18.6}, "HISS against r²SCAN": {"on_each_member's_sign": {"agree": 8, "disagree": 4, "too_close_to_tell": 1}, "on_each_pair's_order": {"agree": 65, "disagree": 5, "too_close_to_tell": 8}, "mean_difference": -0.634, "mean_absolute_difference_as_percent_of_the_mean_size": 117.4, "mean_absolute_difference_in_changes_between_members_as_percent_of_their_mean_size": 37.6}, "HSE06, relaxed against r²SCAN": {"on_each_member's_sign": {"agree": 10, "disagree": 0, "too_close_to_tell": 2}, "on_each_pair's_order": {"agree": 56, "disagree": 3, "too_close_to_tell": 7}, "mean_difference": -0.0525, "mean_absolute_difference_as_percent_of_the_mean_size": 15.3, "mean_absolute_difference_in_changes_between_members_as_percent_of_their_mean_size": 17.8}}}, {"quantity": "the energy of filling the same site's vacancy from ½N₂, from charge +2 to −1, with electrons at the conduction edge, in eV", "methods_and_checks": ["Plane-wave PAW DFT in our DFT code, in periodic amorphous cells of about 72 metal atoms that a learned potential quenched and r²SCAN relaxed. r²SCAN found the structures, and the hybrids are single points there. DD-PBE0 has 1/ε∞ of exact exchange, and HISS is a double range-separated hybrid. Each site is an O that was chosen at random, apart from its cell's others. \"HSE06, relaxed\" is no single point, but has each structure converged again in HSE06. At each charge DFT relaxed starting structures about the site. Where a first round of those gave a form of the wanted sort, with an even number of electrons, a learned potential proposed more. The lowest form of that sort was taken, which needn't be the lowest in the cell. Where hops were searched, it then settled, step by step, into any lower minimum that it reaches with its charge kept, either over less than 0.2 eV or, if that minimum is no hop away, by a way no higher than its lowest hop. The film wasn't annealed about it. At −1 it's the ion N³⁻ at the chosen O's site, or within 2.5 Å of it. At 0 that N has one hole, and at +1 it's bonded to a neighbouring O, wherever the two then lie. A lone N with two holes, or one that is bonded to several O, wasn't searched. A single hole counts as trapped if two atoms have at least 0.45 of its spin in r²SCAN, by Hirshfeld's moments. r²SCAN tends to spread a hole, and to distort the film too little about it. It may find none where a hybrid would, and the hybrids' single points may bind one too weakly. That, or a missed form, would make the correlation energy U too low. A formation energy has the Fermi level at the same method's conduction edge, counts N from ½N₂ and O from ½O₂ at rest, and has Kumagai and Oba's correction for a charge's images. A level (q/q′) is the Fermi level at which those charges' lowest forms tie. Unless they say otherwise, levels are counted from the same method's conduction edge in the perfect cell, with its atoms at rest, so a positive one is in the band. The valence edge is that cell's highest filled level, and a level under it means that the holes would rather be in the band. Two charges' forms may lie at different places, and what is calculated from both then includes the energy of that move. A site that has no such form, as one that traps nothing, has no value. At 30 sites of ten such defects in three compositions, r²SCAN's search was repeated with up to twice the starts and other random shakes. Of their 55 forms, 51 kept their energy within 0.05 eV. The other four differed by 0.3 to 0.5 eV (20 to 35% of r²SCAN's mean gap), two each way, so a search can miss a lower form. In cells four times as large, relaxed again in r²SCAN at the lower cutoff and with no new search, 55 formation energies moved by 0.13 eV, and 39 levels by 0.12 (root mean squares; both about 9% of that gap). Those of charged added O, of two holes and of two trapped electrons moved by up to 0.5. At the same structures, 16 r²SCAN levels differed in VASP by 0.04 eV, and 47 formation energies by 0.08 (root mean squares; 3 and 6% of that gap). From each method's conduction edge, 27 two-electron levels of added O, and of N, F or Cl in an O's place, lay on average 0.60 eV higher in r²SCAN than in the RPA with G₀W₀'s edge, and 0.42 higher in HSE06 (20 and 14% of G₀W₀'s gap). DD-PBE0's and HISS's differed from the RPA's by 2 and 4% of it (root mean squares). No energy or level of this defect in an amorphous film was compared with a measurement, so those and their trends with composition are unchecked. In crystals, the enthalpies of making Zn₃N₂, GaN and InN from their metals' oxides and N₂, with O₂ given off, were compared with measured ones, at 298 K and with r²SCAN's harmonic modes. HSE06's were 8% too low (0.39 eV for each N; a root mean square), which misses our bar of 0.2 eV, DD-PBE0's 8%, r²SCAN's 6% and HISS's 3%. HSE06's changes between metals were off by 22% of the measured changes, within our bar of 50%. In crystalline ZnO, the (0/−1) level's depth under the conduction edge was compared with a measured optical threshold. HSE06's was 45% too shallow (0.95 eV), which misses our bar of 0.3 eV, r²SCAN's 72%, DD-PBE0's 30% and HISS's 27%, though a threshold can overstate a level's depth. There HSE06 puts most of the neutral form's hole on N, as is observed. The level's change between oxides is unchecked. HSE06's gap of amorphous InGaZnO₄ is 21% under measured ones, and DD-PBE0's and HISS's are 8 to 9% over."], "members": [{"member": "cell 1, site 81 (InGaZn2)", "r²SCAN": 0.21, "HSE06": -0.33, "DD-PBE0": -1.44, "HISS": -1.73}, {"member": "cell 2, site 106 (Ga2Zn)", "r²SCAN": 1.15, "HSE06": 0.76, "DD-PBE0": -0.32, "HISS": -0.39, "HSE06, relaxed": 0.65}, {"member": "cell 2, site 93 (In2GaZn)", "r²SCAN": 1.14, "HSE06": 0.96, "DD-PBE0": -0.11, "HISS": -0.02, "HSE06, relaxed": 0.85}, {"member": "cell 3, site 116 (In3Ga)", "r²SCAN": 0.05, "HSE06": -0.29, "DD-PBE0": -1.38, "HISS": -1.56, "HSE06, relaxed": -0.37}, {"member": "cell 3, site 140 (In2Zn2)", "r²SCAN": 0.41, "HSE06": -0.14, "DD-PBE0": -1.27, "HISS": -1.82, "HSE06, relaxed": -0.24}, {"member": "cell 4, site 117 (In2Zn2)", "r²SCAN": 1.65, "HSE06": 1.43, "DD-PBE0": 0.39, "HISS": 0.56, "HSE06, relaxed": 1.31}, {"member": "cell 4, site 157 (InGa2)", "r²SCAN": 2.06, "HSE06": 1.71, "DD-PBE0": 0.62, "HISS": 0.46}, {"member": "cell 5, site 157 (InGaZn)", "r²SCAN": 0.94, "HSE06": 0.42, "DD-PBE0": -0.69, "HISS": -1.04, "HSE06, relaxed": 0.31}, {"member": "cell 5, site 159 (GaZn3)", "r²SCAN": 1.2, "HSE06": 0.82, "DD-PBE0": -0.26, "HISS": -0.28}, {"member": "cell 6, site 117 (In2Zn)", "r²SCAN": 1.24, "HSE06": 0.89, "DD-PBE0": -0.19, "HISS": -0.19, "HSE06, relaxed": 0.81}, {"member": "cell 6, site 87 (In3Zn)", "r²SCAN": -0.64, "HSE06": -1.03, "DD-PBE0": -2.12, "HISS": -2.19, "HSE06, relaxed": -1.12}, {"member": "cell 7, site 105 (In2Zn)", "r²SCAN": 1.48, "HSE06": 1.03, "DD-PBE0": -0.07, "HISS": -0.33, "HSE06, relaxed": 0.94}, {"member": "cell 7, site 71 (In2Ga)", "r²SCAN": 1.36, "HSE06": 1.03, "DD-PBE0": -0.05, "HISS": -0.11, "HSE06, relaxed": 1.0}], "agreement": {"margin": 0.05, "all methods": {"on_each_member's_sign": {"agree": 3, "disagree": 9, "too_close_to_tell": 1}, "on_each_pair's_order": {"agree": 64, "disagree": 10, "too_close_to_tell": 4}}, "HSE06 against r²SCAN": {"on_each_member's_sign": {"agree": 10, "disagree": 2, "too_close_to_tell": 1}, "on_each_pair's_order": {"agree": 71, "disagree": 2, "too_close_to_tell": 5}, "mean_difference": -0.384, "mean_absolute_difference_as_percent_of_the_mean_size": 36.9, "mean_absolute_difference_in_changes_between_members_as_percent_of_their_mean_size": 15.3}, "DD-PBE0 against r²SCAN": {"on_each_member's_sign": {"agree": 3, "disagree": 8, "too_close_to_tell": 2}, "on_each_pair's_order": {"agree": 70, "disagree": 3, "too_close_to_tell": 5}, "mean_difference": -1.47, "mean_absolute_difference_as_percent_of_the_mean_size": 141.5, "mean_absolute_difference_in_changes_between_members_as_percent_of_their_mean_size": 18.0}, "HISS against r²SCAN": {"on_each_member's_sign": {"agree": 3, "disagree": 8, "too_close_to_tell": 2}, "on_each_pair's_order": {"agree": 64, "disagree": 10, "too_close_to_tell": 4}, "mean_difference": -1.61, "mean_absolute_difference_as_percent_of_the_mean_size": 154.4, "mean_absolute_difference_in_changes_between_members_as_percent_of_their_mean_size": 43.7}, "HSE06, relaxed against r²SCAN": {"on_each_member's_sign": {"agree": 8, "disagree": 1, "too_close_to_tell": 1}, "on_each_pair's_order": {"agree": 42, "disagree": 1, "too_close_to_tell": 2}, "mean_difference": -0.464, "mean_absolute_difference_as_percent_of_the_mean_size": 46.1, "mean_absolute_difference_in_changes_between_members_as_percent_of_their_mean_size": 17.8}}}]}